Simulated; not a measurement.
{"material": "Ti in Au at 750 K", "family": "solutes at the grain boundaries of liners, plugs and other chip metals", "design": {"metal": "Au", "solute": "Ti", "kelvin": 750}, "subject": "A solute's segregation to high-angle grain boundaries of a metal", "method": "The DFT code: r²SCAN with PAW at 420 eV and Gaussian smearing of 0.2 eV, extrapolated to none, with spin where the host is Co, and a starting spin on solutes that may keep one. One solute lies in a crystal of 96 to 128 atoms, or at one of three high-angle boundaries in a periodic bicrystal of 80 to 112. The learned potential PET-OMat (or PET-MAD, for Ti, and for O and F in Co, Mo and W) picks up to four sites at each, and DFT relaxes them. The boundaries' widths, the harmonic vibrations and the thermal expansion come from such a potential. White and Coghlan's isotherm combines the sites. Each energy is corrected, from DFT's stress, for the strain that the cell would release if the grain could swell or the boundary widen. The boundary's stiffness is the potential's.", "check_against_measurements": {"summary": "No usable free energy of one solute was found measured in any of these metals, so the checks are on others. On fourteen pairs in Cu, Ni, Al, Pt and Nb, the change between two solutes was 0.28 eV off, against 0.46 for predicting no change, and on ten in Fe it was 0.55 against 0.35, mostly since P and S were 1.1 and 0.7 eV too strong, with nearly every large change in the right direction. The measured values were about 0.6 of ours, so the error grows with the strength. Four pairs in hcp metals were checked, which is too few for a verdict. Ca and Y in Mg (−0.37 and −0.25 eV) were near the −0.32 and −0.27 that we derived from single boundaries' profiles (Mouhib 2024, whose own value from the peak is about −0.16, and Robson 2016). Co and Cr in Zr were too strong by 1.2 and 0.5 eV, against tracer diffusion's −0.07 and 0 (Corvalán Moya 2007), and the cause is unchecked. In an as-grown Ru film, which needn't be at equilibrium, one impurity that segregates in our calculation wasn't enriched at the boundaries (Wang and co-workers). Nothing checks the deepest site or the added volume, and the clean boundaries' energies, which the reports print, failed a check against hot metals, by threefold in W and Mo.", "properties": {"free energy of segregation to the boundaries": {"bar": "unchecked", "least_change_taken_as_resolved": "0.7 eV"}}, "failed": {"a clean boundary's energy": "an error in a change of 0.60 in the logarithm, against a bar of 0.30 and 0.50 for predicting no change"}}, "limits": "Three ordered boundaries stand for a polycrystal's. The sites fill independently, so solutes neither attract nor repel one another, beyond their own images 5 to 10 Å away. Whether the solute would dissolve or precipitate isn't tested. A site is set aside if the boundary rebuilds around it and stays so without the solute. In the small cell one grain can slide about 1 Å towards a solute. Such sites are kept, and their number is rough. A solute with no preference comes out near −0.05 eV, since the sites that are counted can make several monolayers. The boundaries in Ti, hcp Co and Au include twins or other boundaries of low energy, since some that are more general rebuild in the potential. r²SCAN in the DFT code gives hcp Co a fault of −75 mJ/m², against a measured 27 (Korner 1983), and magnetises Pd, which is held nonmagnetic here. The causes are unchecked. A solute with spin starts from one state in each cell, and no lower one is sought. In test cells of non-magnetic metals, of which only Cu's had a grain boundary, other starts lowered none by more than 0.13 eV, except Co in Au (0.7 eV). At the twist boundaries of Ti and hcp Co, the k-mesh lacks some of the cell's symmetry along its long axis, which the DFT code may warn of. The effect wasn't measured.", "values": [{"property": "volume that one dissolved atom adds", "value": -1.593, "unit": "Å³"}, {"property": "free energy of segregation to the boundaries", "value": -0.222, "unit": "eV"}, {"property": "segregation energy at the deepest site that was calculated", "value": -0.165, "unit": "eV"}], "free_energy_of_segregation_eV_by_kelvin": {"400": -0.163, "500": -0.175, "600": -0.192, "700": -0.211, "800": -0.233, "900": -0.258}, "report": "Au is fcc here, with a = 4.124 Å and a bulk modulus of 153 GPa.\nIn the grain, Ti (in place of one Au, 12 neighbours at 2.87 Å and the next at 4.15) changes the volume by -1.59 Å³, or -9% of one Au atom's. The learned potential PET-OMat relaxed that cell, and r²SCAN's forces on it were too small to ask for a further step.\nThe energy to move one Ti from the grain to each site, without vibrations, so that a negative one attracts it. The learned potential PET-OMat picked and first relaxed these sites, and r²SCAN in the DFT code relaxed them further wherever its forces asked for that. A site's number names a place in that clean boundary, and is the same for every solute in this metal. Its count can take in other sites that are nearly alike.\n  Σ9(221) tilt, clean 0.28 J/m² at 0 K:\n    -0.03 eV, counted as 7.8 sites/nm² (in place of one Au, 0.1 Å from site 10, with like sites only 2.92 Å apart, 12 neighbours at 2.79–2.92 Å and the next at 4.09, +0.9 µB)\n    +0.04 eV, counted as 7.8 sites/nm² (in place of one Au, 0.0 Å from site 9, with like sites only 2.92 Å apart, 12 neighbours at 2.80–2.90 Å and the next at 4.07, +0.8 µB)\n    +0.09 eV, counted as 7.8 sites/nm² (in place of one Au, 0.1 Å from site 4, with like sites only 2.92 Å apart, 11 neighbours at 2.81–2.92 Å and the next at 3.70, +0.8 µB)\n  Σ11(113) tilt, clean 0.12 J/m² at 0 K:\n    -0.10 eV, counted as 14.2 sites/nm² (in place of one Au, 0.0 Å from site 2, with like sites only 2.92 Å apart, 12 neighbours at 2.81–2.94 Å and the next at 4.12, +0.7 µB)\n    -0.05 eV, counted as 7.1 sites/nm² (in place of one Au, 0.0 Å from site 4, with like sites only 2.86 Å apart, 12 neighbours at 2.83–2.92 Å and the next at 4.08, +0.8 µB)\n    +0.03 eV, counted as 14.2 sites/nm² (in place of one Au, 0.0 Å from site 1, with like sites only 2.75 Å apart, 11 neighbours at 2.67–2.93 Å and the next at 4.00, +0.8 µB)\n  Σ5(100) twist, clean 0.32 J/m² at 0 K:\n    -0.16 eV, counted as 18.8 sites/nm² (in place of one Au, 0.1 Å from site 4, with like sites only 2.85 Å apart, 12 neighbours at 2.80–3.02 Å and the next at 4.11)\n    -0.05 eV, counted as 4.7 sites/nm² (in place of one Au, 0.1 Å from site 5, 12 neighbours at 2.83–2.91 Å and the next at 4.14, +0.6 µB)\n    +0.09 eV, counted as 18.8 sites/nm² (in place of one Au, 0.1 Å from site 1, with like sites only 2.70 Å apart, 10 neighbours at 2.59–2.91 Å and the next at 3.79, +0.5 µB)\n    +0.49 eV, counted as 2.4 sites/nm² (interstitial, 11 neighbours at 2.61–2.95 Å and the next at 4.02)\nTo the three boundaries together, at 750 K and a quarter of a monolayer, the free energy of segregation is -0.22 eV. It would be -0.14 without the vibrations and thermal expansion, which are the learned potential's, on the structures that it relaxed.", "cells": [{"cell": "clean grain", "dft_version": "0.2.0", "k_mesh": [6, 6, 6], "energy_eV": -1421658.4147126144, "stress_GPa": [[-0.0061, 0.0, 0.0], [0.0, -0.0061, 0.0], [0.0, 0.0, -0.0061]], "total_site_moment_bohr_magnetons": 0.0, "start_made_by": "the ideal lattice", "start_angstrom": {"symbols": ["Au", "Au", "Au", "Au", "Au", "Au", "Au", "Au", "Au", "Au", "Au", "Au", "Au", "Au", "Au", "Au", "Au", "Au", "Au", "Au", "Au", "Au", "Au", "Au", "Au", "Au", "Au", "Au", "Au", "Au", "Au", "Au", "Au", "Au", "Au", "Au", "Au", "Au", "Au", "Au", "Au", "Au", "Au", "Au", "Au", "Au", "Au", "Au", "Au", "Au", "Au", "Au", "Au", "Au", "Au", "Au", "Au", "Au", "Au", "Au", "Au", "Au", "Au", "Au", "Au", "Au", "Au", "Au", "Au", "Au", "Au", "Au", "Au", "Au", "Au", "Au", "Au", "Au", "Au", "Au", "Au", "Au", "Au", "Au", "Au", "Au", "Au", "Au", "Au", "Au", "Au", "Au", "Au", "Au", "Au", "Au", "Au", "Au", "Au", "Au", "Au", "Au", "Au", "Au", "Au", "Au", "Au", "Au"], "cell": [[12.3729, 0.0, 0.0], [0.0, 12.3729, 0.0], [0.0, 0.0, 12.3729]], "positions": [[0.0, 0.0, 0.0], [0.0, 2.06215, 2.06215], [2.06215, 0.0, 2.06215], [2.06215, 2.06215, 0.0], [0.0, 0.0, 4.1243], [0.0, 2.06215, 6.18645], [2.06215, 0.0, 6.18645], [2.06215, 2.06215, 4.1243], [0.0, 0.0, 8.2486], [0.0, 2.06215, 10.31075], [2.06215, 0.0, 10.31075], [2.06215, 2.06215, 8.2486], [0.0, 4.1243, 0.0], [0.0, 6.18645, 2.06215], [2.06215, 4.1243, 2.06215], [2.06215, 6.18645, 0.0], [0.0, 4.1243, 4.1243], [0.0, 6.18645, 6.18645], [2.06215, 4.1243, 6.18645], [2.06215, 6.18645, 4.1243], [0.0, 4.1243, 8.2486], [0.0, 6.18645, 10.31075], [2.06215, 4.1243, 10.31075], [2.06215, 6.18645, 8.2486], [0.0, 8.2486, 0.0], [0.0, 10.31075, 2.06215], [2.06215, 8.2486, 2.06215], [2.06215, 10.31075, 0.0], [0.0, 8.2486, 4.1243], [0.0, 10.31075, 6.18645], [2.06215, 8.2486, 6.18645], [2.06215, 10.31075, 4.1243], [0.0, 8.2486, 8.2486], [0.0, 10.31075, 10.31075], [2.06215, 8.2486, 10.31075], [2.06215, 10.31075, 8.2486], [4.1243, 0.0, 0.0], [4.1243, 2.06215, 2.06215], [6.18645, 0.0, 2.06215], [6.18645, 2.06215, 0.0], [4.1243, 0.0, 4.1243], [4.1243, 2.06215, 6.18645], [6.18645, 0.0, 6.18645], [6.18645, 2.06215, 4.1243], [4.1243, 0.0, 8.2486], [4.1243, 2.06215, 10.31075], [6.18645, 0.0, 10.31075], [6.18645, 2.06215, 8.2486], [4.1243, 4.1243, 0.0], [4.1243, 6.18645, 2.06215], [6.18645, 4.1243, 2.06215], [6.18645, 6.18645, 0.0], [4.1243, 4.1243, 4.1243], [4.1243, 6.18645, 6.18645], [6.18645, 4.1243, 6.18645], [6.18645, 6.18645, 4.1243], [4.1243, 4.1243, 8.2486], [4.1243, 6.18645, 10.31075], [6.18645, 4.1243, 10.31075], [6.18645, 6.18645, 8.2486], [4.1243, 8.2486, 0.0], [4.1243, 10.31075, 2.06215], [6.18645, 8.2486, 2.06215], [6.18645, 10.31075, 0.0], [4.1243, 8.2486, 4.1243], [4.1243, 10.31075, 6.18645], [6.18645, 8.2486, 6.18645], [6.18645, 10.31075, 4.1243], [4.1243, 8.2486, 8.2486], [4.1243, 10.31075, 10.31075], [6.18645, 8.2486, 10.31075], [6.18645, 10.31075, 8.2486], [8.2486, 0.0, 0.0], [8.2486, 2.06215, 2.06215], [10.31075, 0.0, 2.06215], [10.31075, 2.06215, 0.0], [8.2486, 0.0, 4.1243], [8.2486, 2.06215, 6.18645], [10.31075, 0.0, 6.18645], [10.31075, 2.06215, 4.1243], [8.2486, 0.0, 8.2486], [8.2486, 2.06215, 10.31075], [10.31075, 0.0, 10.31075], [10.31075, 2.06215, 8.2486], [8.2486, 4.1243, 0.0], [8.2486, 6.18645, 2.06215], [10.31075, 4.1243, 2.06215], [10.31075, 6.18645, 0.0], [8.2486, 4.1243, 4.1243], [8.2486, 6.18645, 6.18645], [10.31075, 4.1243, 6.18645], [10.31075, 6.18645, 4.1243], [8.2486, 4.1243, 8.2486], [8.2486, 6.18645, 10.31075], [10.31075, 4.1243, 10.31075], [10.31075, 6.18645, 8.2486], [8.2486, 8.2486, 0.0], [8.2486, 10.31075, 2.06215], [10.31075, 8.2486, 2.06215], [10.31075, 10.31075, 0.0], [8.2486, 8.2486, 4.1243], [8.2486, 10.31075, 6.18645], [10.31075, 8.2486, 6.18645], [10.31075, 10.31075, 4.1243], [8.2486, 8.2486, 8.2486], [8.2486, 10.31075, 10.31075], [10.31075, 8.2486, 10.31075], [10.31075, 10.31075, 8.2486]]}, "relaxed_by_dft_angstrom": {"symbols": ["Au", "Au", "Au", "Au", "Au", "Au", "Au", "Au", "Au", "Au", "Au", "Au", "Au", "Au", "Au", "Au", "Au", "Au", "Au", "Au", "Au", "Au", "Au", "Au", "Au", "Au", "Au", "Au", "Au", "Au", "Au", "Au", "Au", "Au", "Au", "Au", "Au", "Au", "Au", "Au", "Au", "Au", "Au", "Au", "Au", "Au", "Au", "Au", "Au", "Au", "Au", "Au", "Au", "Au", "Au", "Au", "Au", "Au", "Au", "Au", "Au", "Au", "Au", "Au", "Au", "Au", "Au", "Au", "Au", "Au", "Au", "Au", "Au", "Au", "Au", "Au", "Au", "Au", "Au", "Au", "Au", "Au", "Au", "Au", "Au", "Au", "Au", "Au", "Au", "Au", "Au", "Au", "Au", "Au", "Au", "Au", "Au", "Au", "Au", "Au", "Au", "Au", "Au", "Au", "Au", "Au", "Au", "Au"], "cell": [[12.3729, 0.0, 0.0], [0.0, 12.3729, 0.0], [0.0, 0.0, 12.3729]], "positions": [[0.0, 0.0, 0.0], [0.0, 2.06215, 2.06215], [2.06215, 0.0, 2.06215], [2.06215, 2.06215, 0.0], [0.0, 0.0, 4.1243], [0.0, 2.06215, 6.18645], [2.06215, 0.0, 6.18645], [2.06215, 2.06215, 4.1243], [0.0, 0.0, 8.2486], [0.0, 2.06215, 10.31075], [2.06215, 0.0, 10.31075], [2.06215, 2.06215, 8.2486], [0.0, 4.1243, 0.0], [0.0, 6.18645, 2.06215], [2.06215, 4.1243, 2.06215], [2.06215, 6.18645, 0.0], [0.0, 4.1243, 4.1243], [0.0, 6.18645, 6.18645], [2.06215, 4.1243, 6.18645], [2.06215, 6.18645, 4.1243], [0.0, 4.1243, 8.2486], [0.0, 6.18645, 10.31075], [2.06215, 4.1243, 10.31075], [2.06215, 6.18645, 8.2486], [0.0, 8.2486, 0.0], [0.0, 10.31075, 2.06215], [2.06215, 8.2486, 2.06215], [2.06215, 10.31075, 0.0], [0.0, 8.2486, 4.1243], [0.0, 10.31075, 6.18645], [2.06215, 8.2486, 6.18645], [2.06215, 10.31075, 4.1243], [0.0, 8.2486, 8.2486], [0.0, 10.31075, 10.31075], [2.06215, 8.2486, 10.31075], [2.06215, 10.31075, 8.2486], [4.1243, 0.0, 0.0], [4.1243, 2.06215, 2.06215], [6.18645, 0.0, 2.06215], [6.18645, 2.06215, 0.0], [4.1243, 0.0, 4.1243], [4.1243, 2.06215, 6.18645], [6.18645, 0.0, 6.18645], [6.18645, 2.06215, 4.1243], [4.1243, 0.0, 8.2486], [4.1243, 2.06215, 10.31075], [6.18645, 0.0, 10.31075], [6.18645, 2.06215, 8.2486], [4.1243, 4.1243, 0.0], [4.1243, 6.18645, 2.06215], [6.18645, 4.1243, 2.06215], [6.18645, 6.18645, 0.0], [4.1243, 4.1243, 4.1243], [4.1243, 6.18645, 6.18645], [6.18645, 4.1243, 6.18645], [6.18645, 6.18645, 4.1243], [4.1243, 4.1243, 8.2486], [4.1243, 6.18645, 10.31075], [6.18645, 4.1243, 10.31075], [6.18645, 6.18645, 8.2486], [4.1243, 8.2486, 0.0], [4.1243, 10.31075, 2.06215], [6.18645, 8.2486, 2.06215], [6.18645, 10.31075, 0.0], [4.1243, 8.2486, 4.1243], [4.1243, 10.31075, 6.18645], [6.18645, 8.2486, 6.18645], [6.18645, 10.31075, 4.1243], [4.1243, 8.2486, 8.2486], [4.1243, 10.31075, 10.31075], [6.18645, 8.2486, 10.31075], [6.18645, 10.31075, 8.2486], [8.2486, 0.0, 0.0], [8.2486, 2.06215, 2.06215], [10.31075, 0.0, 2.06215], [10.31075, 2.06215, 0.0], [8.2486, 0.0, 4.1243], [8.2486, 2.06215, 6.18645], [10.31075, 0.0, 6.18645], [10.31075, 2.06215, 4.1243], [8.2486, 0.0, 8.2486], [8.2486, 2.06215, 10.31075], [10.31075, 0.0, 10.31075], [10.31075, 2.06215, 8.2486], [8.2486, 4.1243, 0.0], [8.2486, 6.18645, 2.06215], [10.31075, 4.1243, 2.06215], [10.31075, 6.18645, 0.0], [8.2486, 4.1243, 4.1243], [8.2486, 6.18645, 6.18645], [10.31075, 4.1243, 6.18645], [10.31075, 6.18645, 4.1243], [8.2486, 4.1243, 8.2486], [8.2486, 6.18645, 10.31075], [10.31075, 4.1243, 10.31075], [10.31075, 6.18645, 8.2486], [8.2486, 8.2486, 0.0], [8.2486, 10.31075, 2.06215], [10.31075, 8.2486, 2.06215], [10.31075, 10.31075, 0.0], [8.2486, 8.2486, 4.1243], [8.2486, 10.31075, 6.18645], [10.31075, 8.2486, 6.18645], [10.31075, 10.31075, 4.1243], [8.2486, 8.2486, 8.2486], [8.2486, 10.31075, 10.31075], [10.31075, 8.2486, 10.31075], [10.31075, 10.31075, 8.2486]]}}, {"cell": "grain with one Ti", "site": "in place of one Au, 12 neighbours at 2.87 Å and the next at 4.15", "energy_from_the_grain_eV": 0.0, "dft_version": "0.2.0", "k_mesh": [6, 6, 6], "energy_eV": -1411000.3004540822, "stress_GPa": [[0.1224, -0.0, -0.0], [-0.0, 0.1224, -0.0], [-0.0, -0.0, 0.1224]], "total_site_moment_bohr_magnetons": 0.0, "start_made_by": "relaxation in the learned potential PET-OMat", "start_angstrom": {"symbols": ["Ti", "Au", "Au", "Au", "Au", "Au", "Au", "Au", "Au", "Au", "Au", "Au", "Au", "Au", "Au", "Au", "Au", "Au", "Au", "Au", "Au", "Au", "Au", "Au", "Au", "Au", "Au", "Au", "Au", "Au", "Au", "Au", "Au", "Au", "Au", "Au", "Au", "Au", "Au", "Au", "Au", "Au", "Au", "Au", "Au", "Au", "Au", "Au", "Au", "Au", "Au", "Au", "Au", "Au", "Au", "Au", "Au", "Au", "Au", "Au", "Au", "Au", "Au", "Au", "Au", "Au", "Au", "Au", "Au", "Au", "Au", "Au", "Au", "Au", "Au", "Au", "Au", "Au", "Au", "Au", "Au", "Au", "Au", "Au", "Au", "Au", "Au", "Au", "Au", "Au", "Au", "Au", "Au", "Au", "Au", "Au", "Au", "Au", "Au", "Au", "Au", "Au", "Au", "Au", "Au", "Au", "Au", "Au"], "cell": [[12.3729, 0.0, 0.0], [0.0, 12.3729, 0.0], [0.0, 0.0, 12.3729]], "positions": [[0.001141, 0.002503, 0.005775], [0.001141, 2.028565, 2.031837], [2.027204, 0.002503, 2.031837], [2.027204, 2.028565, 0.005775], [0.001141, 0.002503, 4.158667], [0.001141, 2.074601, 6.192225], [2.073239, 0.002503, 6.192225], [2.059094, 2.060455, 4.122506], [0.001141, 0.002503, 8.225783], [0.001141, 2.028565, 10.352613], [2.027204, 0.002503, 10.352613], [2.059094, 2.060455, 8.261944], [0.001141, 4.155395, 0.005775], [0.001141, 6.188953, 2.077873], [2.059094, 4.119234, 2.063727], [2.073239, 6.188953, 0.005775], [0.001141, 4.123179, 4.126451], [0.001141, 6.188953, 6.192225], [2.064438, 4.126603, 6.192225], [2.064438, 6.188953, 4.129875], [0.001141, 4.123179, 8.257999], [0.001141, 6.188953, 10.306577], [2.059094, 4.119234, 10.320723], [2.064438, 6.188953, 8.254575], [0.001141, 8.222511, 0.005775], [0.001141, 10.349341, 2.031837], [2.059094, 8.258672, 2.063727], [2.027204, 10.349341, 0.005775], [0.001141, 8.254727, 4.126451], [0.001141, 10.303305, 6.192225], [2.064438, 8.251303, 6.192225], [2.059094, 10.317451, 4.122506], [0.001141, 8.254727, 8.257999], [0.001141, 10.349341, 10.352613], [2.059094, 8.258672, 10.320723], [2.059094, 10.317451, 8.261944], [4.154033, 0.002503, 0.005775], [4.117872, 2.060455, 2.063727], [6.187591, 0.002503, 2.077873], [6.187591, 2.074601, 0.005775], [4.121817, 0.002503, 4.126451], [4.125242, 2.0658, 6.192225], [6.187591, 0.002503, 6.192225], [6.187591, 2.0658, 4.129875], [4.121817, 0.002503, 8.257999], [4.117872, 2.060455, 10.320723], [6.187591, 0.002503, 10.306577], [6.187591, 2.0658, 8.254575], [4.121817, 4.123179, 0.005775], [4.125242, 6.188953, 2.069072], [6.187591, 4.126603, 2.069072], [6.187591, 6.188953, 0.005775], [4.122637, 4.123999, 4.127271], [4.125629, 6.188953, 6.192225], [6.187591, 4.12699, 6.192225], [6.187591, 6.188953, 4.130263], [4.122637, 4.123999, 8.257179], [4.125242, 6.188953, 10.315378], [6.187591, 4.126603, 10.315378], [6.187591, 6.188953, 8.254188], [4.121817, 8.254727, 0.005775], [4.117872, 10.317451, 2.063727], [6.187591, 8.251303, 2.069072], [6.187591, 10.303305, 0.005775], [4.122637, 8.253907, 4.127271], [4.125242, 10.312106, 6.192225], [6.187591, 8.250916, 6.192225], [6.187591, 10.312106, 4.129875], [4.122637, 8.253907, 8.257179], [4.117872, 10.317451, 10.320723], [6.187591, 8.251303, 10.315378], [6.187591, 10.312106, 8.254575], [8.22115, 0.002503, 0.005775], [8.25731, 2.060455, 2.063727], [10.347979, 0.002503, 2.031837], [10.347979, 2.028565, 0.005775], [8.253366, 0.002503, 4.126451], [8.249941, 2.0658, 6.192225], [10.301944, 0.002503, 6.192225], [10.316089, 2.060455, 4.122506], [8.253366, 0.002503, 8.257999], [8.25731, 2.060455, 10.320723], [10.347979, 0.002503, 10.352613], [10.316089, 2.060455, 8.261944], [8.253366, 4.123179, 0.005775], [8.249941, 6.188953, 2.069072], [10.316089, 4.119234, 2.063727], [10.301944, 6.188953, 0.005775], [8.252546, 4.123999, 4.127271], [8.249554, 6.188953, 6.192225], [10.310744, 4.126603, 6.192225], [10.310744, 6.188953, 4.129875], [8.252546, 4.123999, 8.257179], [8.249941, 6.188953, 10.315378], [10.316089, 4.119234, 10.320723], [10.310744, 6.188953, 8.254575], [8.253366, 8.254727, 0.005775], [8.25731, 10.317451, 2.063727], [10.316089, 8.258672, 2.063727], [10.347979, 10.349341, 0.005775], [8.252546, 8.253907, 4.127271], [8.249941, 10.312106, 6.192225], [10.310744, 8.251303, 6.192225], [10.316089, 10.317451, 4.122506], [8.252546, 8.253907, 8.257179], [8.25731, 10.317451, 10.320723], [10.316089, 8.258672, 10.320723], [10.316089, 10.317451, 8.261944]]}, "relaxed_by_dft_angstrom": {"symbols": ["Ti", "Au", "Au", "Au", "Au", "Au", "Au", "Au", "Au", "Au", "Au", "Au", "Au", "Au", "Au", "Au", "Au", "Au", "Au", "Au", "Au", "Au", "Au", "Au", "Au", "Au", "Au", "Au", "Au", "Au", "Au", "Au", "Au", "Au", "Au", "Au", "Au", "Au", "Au", "Au", "Au", "Au", "Au", "Au", "Au", "Au", "Au", "Au", "Au", "Au", "Au", "Au", "Au", "Au", "Au", "Au", "Au", "Au", "Au", "Au", "Au", "Au", "Au", "Au", "Au", "Au", "Au", "Au", "Au", "Au", "Au", "Au", "Au", "Au", "Au", "Au", "Au", "Au", "Au", "Au", "Au", "Au", "Au", "Au", "Au", "Au", "Au", "Au", "Au", "Au", "Au", "Au", "Au", "Au", "Au", "Au", "Au", "Au", "Au", "Au", "Au", "Au", "Au", "Au", "Au", "Au", "Au", "Au"], "cell": [[12.3729, 0.0, 0.0], [0.0, 12.3729, 0.0], [0.0, 0.0, 12.3729]], "positions": [[0.001141, 0.002503, 0.005775], [0.001141, 2.028565, 2.031837], [2.027203, 0.002503, 2.031837], [2.027203, 2.028565, 0.005775], [0.001141, 0.002503, 4.158667], [0.001141, 2.074601, 6.192225], [2.073239, 0.002503, 6.192225], [2.059093, 2.060455, 4.122506], [0.001141, 0.002503, 8.225783], [0.001141, 2.028565, 10.352613], [2.027203, 0.002503, 10.352613], [2.059093, 2.060455, 8.261944], [0.001141, 4.155395, 0.005775], [0.001141, 6.188953, 2.077873], [2.059093, 4.119234, 2.063727], [2.073239, 6.188953, 0.005775], [0.001141, 4.123179, 4.126451], [0.001141, 6.188953, 6.192225], [2.064438, 4.126603, 6.192225], [2.064438, 6.188953, 4.129875], [0.001141, 4.123179, 8.257999], [0.001141, 6.188953, 10.306577], [2.059093, 4.119234, 10.320723], [2.064438, 6.188953, 8.254575], [0.001141, 8.222511, 0.005775], [0.001141, 10.349341, 2.031837], [2.059093, 8.258672, 2.063727], [2.027203, 10.349341, 0.005775], [0.001141, 8.254727, 4.126451], [0.001141, 10.303305, 6.192225], [2.064438, 8.251303, 6.192225], [2.059093, 10.317451, 4.122506], [0.001141, 8.254727, 8.257999], [0.001141, 10.349341, 10.352613], [2.059093, 8.258672, 10.320723], [2.059093, 10.317451, 8.261944], [4.154033, 0.002503, 0.005775], [4.117872, 2.060455, 2.063727], [6.187591, 0.002503, 2.077873], [6.187591, 2.074601, 0.005775], [4.121817, 0.002503, 4.126451], [4.125241, 2.0658, 6.192225], [6.187591, 0.002503, 6.192225], [6.187591, 2.0658, 4.129875], [4.121817, 0.002503, 8.257999], [4.117872, 2.060455, 10.320723], [6.187591, 0.002503, 10.306577], [6.187591, 2.0658, 8.254575], [4.121817, 4.123179, 0.005775], [4.125241, 6.188953, 2.069072], [6.187591, 4.126603, 2.069072], [6.187591, 6.188953, 0.005775], [4.122637, 4.123999, 4.127271], [4.125629, 6.188953, 6.192225], [6.187591, 4.12699, 6.192225], [6.187591, 6.188953, 4.130262], [4.122637, 4.123999, 8.257179], [4.125241, 6.188953, 10.315378], [6.187591, 4.126603, 10.315378], [6.187591, 6.188953, 8.254188], [4.121817, 8.254727, 0.005775], [4.117872, 10.317451, 2.063727], [6.187591, 8.251303, 2.069072], [6.187591, 10.303305, 0.005775], [4.122637, 8.253907, 4.127271], [4.125241, 10.312106, 6.192225], [6.187591, 8.250916, 6.192225], [6.187591, 10.312106, 4.129875], [4.122637, 8.253907, 8.257179], [4.117872, 10.317451, 10.320723], [6.187591, 8.251303, 10.315378], [6.187591, 10.312106, 8.254575], [8.221149, 0.002503, 0.005775], [8.25731, 2.060455, 2.063727], [10.347979, 0.002503, 2.031837], [10.347979, 2.028565, 0.005775], [8.253365, 0.002503, 4.126451], [8.249941, 2.0658, 6.192225], [10.301943, 0.002503, 6.192225], [10.316089, 2.060455, 4.122506], [8.253365, 0.002503, 8.257999], [8.25731, 2.060455, 10.320723], [10.347979, 0.002503, 10.352613], [10.316089, 2.060455, 8.261944], [8.253365, 4.123179, 0.005775], [8.249941, 6.188953, 2.069072], [10.316089, 4.119234, 2.063727], [10.301943, 6.188953, 0.005775], [8.252545, 4.123999, 4.127271], [8.249554, 6.188953, 6.192225], [10.310744, 4.126603, 6.192225], [10.310744, 6.188953, 4.129875], [8.252545, 4.123999, 8.257179], [8.249941, 6.188953, 10.315378], [10.316089, 4.119234, 10.320723], [10.310744, 6.188953, 8.254575], [8.253365, 8.254727, 0.005775], [8.25731, 10.317451, 2.063727], [10.316089, 8.258672, 2.063727], [10.347979, 10.349341, 0.005775], [8.252545, 8.253907, 4.127271], [8.249941, 10.312106, 6.192225], [10.310744, 8.251303, 6.192225], [10.316089, 10.317451, 4.122506], [8.252545, 8.253907, 8.257179], [8.25731, 10.317451, 10.320723], [10.316089, 8.258672, 10.320723], [10.316089, 10.317451, 8.261944]]}}, {"cell": "clean Σ9(221) tilt boundary", "k_mesh": [4, 4, 2], "energy_eV": -1263693.6479817806, "stress_GPa": [[1.8215, -0.0, -0.0], [-0.0, 0.8446, -0.0224], [-0.0, -0.0224, 0.1522]], "total_site_moment_bohr_magnetons": 0.0, "start_made_by": "relaxation in the learned potential PET-OMat", "start_angstrom": {"symbols": ["Au", "Au", "Au", "Au", "Au", "Au", "Au", "Au", "Au", "Au", "Au", "Au", "Au", "Au", "Au", "Au", "Au", "Au", "Au", "Au", "Au", "Au", "Au", "Au", "Au", "Au", "Au", "Au", "Au", "Au", "Au", "Au", "Au", "Au", "Au", "Au", "Au", "Au", "Au", "Au", "Au", "Au", "Au", "Au", "Au", "Au", "Au", "Au", "Au", "Au", "Au", "Au", "Au", "Au", "Au", "Au", "Au", "Au", "Au", "Au", "Au", "Au", "Au", "Au", "Au", "Au", "Au", "Au", "Au", "Au", "Au", "Au", "Au", "Au", "Au", "Au", "Au", "Au", "Au", "Au", "Au", "Au", "Au", "Au", "Au", "Au", "Au", "Au", "Au", "Au", "Au", "Au", "Au", "Au", "Au", "Au"], "cell": [[8.748961, -0.0, -0.0], [-0.0, 8.748961, -0.0], [-0.0, 0.874896, 22.723757]], "positions": [[0.733412, 8.960013, 17.651786], [2.191572, 2.654693, 18.190773], [0.733412, 5.008933, 18.8799], [2.191572, 7.443583, 19.701152], [0.733412, 1.157521, 20.371398], [2.191572, 3.588873, 20.951993], [0.733412, 5.997183, 21.730097], [2.191572, 8.419217, 22.417087], [0.733412, 1.274692, 0.333305], [2.191572, 3.696726, 1.020296], [0.733412, 6.105035, 1.798399], [2.191572, 8.536388, 2.378995], [0.733412, 2.250326, 3.049241], [2.191572, 4.684976, 3.870492], [0.733412, 7.039216, 4.559619], [2.191572, 0.733896, 5.098607], [2.191572, 6.579051, 16.989356], [0.733412, 2.227644, 15.759791], [2.191572, 4.598527, 15.063931], [0.733412, 7.06246, 14.569688], [2.191572, 0.665099, 13.858661], [0.733412, 3.07793, 13.030464], [2.191572, 5.591557, 12.386317], [0.733412, 8.031318, 11.790418], [2.191572, 1.662591, 10.959975], [0.733412, 4.102352, 10.364076], [2.191572, 6.615979, 9.719929], [0.733412, 9.02881, 8.891731], [2.191572, 2.631449, 8.180705], [0.733412, 5.095382, 7.686462], [2.191572, 7.466265, 6.990602], [0.733412, 3.114858, 5.761037], [3.649732, 8.960013, 17.651786], [5.107893, 2.654693, 18.190773], [3.649732, 5.008933, 18.8799], [5.107893, 7.443583, 19.701152], [3.649732, 1.157521, 20.371398], [5.107893, 3.588873, 20.951993], [3.649732, 5.997183, 21.730097], [5.107893, 8.419217, 22.417087], [3.649732, 1.274692, 0.333305], [5.107893, 3.696726, 1.020296], [3.649732, 6.105035, 1.798399], [5.107893, 8.536388, 2.378995], [3.649732, 2.250326, 3.049241], [5.107893, 4.684976, 3.870492], [3.649732, 7.039216, 4.559619], [5.107893, 0.733896, 5.098607], [5.107893, 6.579051, 16.989356], [3.649732, 2.227644, 15.759791], [5.107893, 4.598527, 15.063931], [3.649732, 7.06246, 14.569688], [5.107893, 0.665099, 13.858661], [3.649732, 3.07793, 13.030464], [5.107893, 5.591557, 12.386317], [3.649732, 8.031318, 11.790418], [5.107893, 1.662591, 10.959975], [3.649732, 4.102352, 10.364076], [5.107893, 6.615979, 9.719929], [3.649732, 9.02881, 8.891731], [5.107893, 2.631449, 8.180705], [3.649732, 5.095382, 7.686462], [5.107893, 7.466265, 6.990602], [3.649732, 3.114858, 5.761037], [6.566053, 8.960013, 17.651786], [8.024213, 2.654693, 18.190773], [6.566053, 5.008933, 18.8799], [8.024213, 7.443583, 19.701152], [6.566053, 1.157521, 20.371398], [8.024213, 3.588873, 20.951993], [6.566053, 5.997183, 21.730097], [8.024213, 8.419217, 22.417087], [6.566053, 1.274692, 0.333305], [8.024213, 3.696726, 1.020296], [6.566053, 6.105035, 1.798399], [8.024213, 8.536388, 2.378995], [6.566053, 2.250326, 3.049241], [8.024213, 4.684976, 3.870492], [6.566053, 7.039216, 4.559619], [8.024213, 0.733896, 5.098607], [8.024213, 6.579051, 16.989356], [6.566053, 2.227644, 15.759791], [8.024213, 4.598527, 15.063931], [6.566053, 7.06246, 14.569688], [8.024213, 0.665099, 13.858661], [6.566053, 3.07793, 13.030464], [8.024213, 5.591557, 12.386317], [6.566053, 8.031318, 11.790418], [8.024213, 1.662591, 10.959975], [6.566053, 4.102352, 10.364076], [8.024213, 6.615979, 9.719929], [6.566053, 9.02881, 8.891731], [8.024213, 2.631449, 8.180705], [6.566053, 5.095382, 7.686462], [8.024213, 7.466265, 6.990602], [6.566053, 3.114858, 5.761037]]}, "relaxed_by_dft_angstrom": {"symbols": ["Au", "Au", "Au", "Au", "Au", "Au", "Au", "Au", "Au", "Au", "Au", "Au", "Au", "Au", "Au", "Au", "Au", "Au", "Au", "Au", "Au", "Au", "Au", "Au", "Au", "Au", "Au", "Au", "Au", "Au", "Au", "Au", "Au", "Au", "Au", "Au", "Au", "Au", "Au", "Au", "Au", "Au", "Au", "Au", "Au", "Au", "Au", "Au", "Au", "Au", "Au", "Au", "Au", "Au", "Au", "Au", "Au", "Au", "Au", "Au", "Au", "Au", "Au", "Au", "Au", "Au", "Au", "Au", "Au", "Au", "Au", "Au", "Au", "Au", "Au", "Au", "Au", "Au", "Au", "Au", "Au", "Au", "Au", "Au", "Au", "Au", "Au", "Au", "Au", "Au", "Au", "Au", "Au", "Au", "Au", "Au"], "cell": [[8.748961, 0.0, 0.0], [0.0, 8.748961, 0.0], [0.0, 0.874896, 22.723757]], "positions": [[0.733412, 8.955521, 17.629233], [2.191572, 2.656861, 18.177018], [0.733412, 5.007063, 18.882518], [2.191572, 7.455437, 19.694462], [0.733412, 1.166417, 20.348328], [2.191572, 3.591299, 20.96301], [0.733412, 6.002419, 21.722182], [2.191572, 8.431066, 22.413244], [0.733412, 1.262843, 0.337149], [2.191572, 3.69149, 1.02821], [0.733412, 6.10261, 1.787383], [2.191572, 8.527492, 2.402065], [0.733412, 2.238472, 3.055931], [2.191572, 4.686846, 3.867875], [0.733412, 7.037048, 4.573375], [2.191572, 0.738388, 5.12116], [2.191572, 6.568374, 16.993431], [0.733412, 2.22723, 15.748321], [2.191572, 4.59751, 15.075037], [0.733412, 7.068918, 14.577137], [2.191572, 0.666951, 13.856788], [0.733412, 3.088457, 13.025806], [2.191572, 5.590352, 12.39871], [0.733412, 8.030089, 11.785881], [2.191572, 1.66382, 10.964511], [0.733412, 4.103557, 10.351683], [2.191572, 6.605452, 9.724587], [0.733412, 9.026958, 8.893605], [2.191572, 2.624991, 8.173255], [0.733412, 5.096399, 7.675355], [2.191572, 7.466679, 7.002071], [0.733412, 3.125535, 5.756962], [3.649732, 8.955521, 17.629233], [5.107893, 2.656861, 18.177018], [3.649732, 5.007063, 18.882518], [5.107893, 7.455437, 19.694462], [3.649732, 1.166417, 20.348328], [5.107893, 3.591299, 20.96301], [3.649732, 6.002419, 21.722182], [5.107893, 8.431066, 22.413244], [3.649732, 1.262843, 0.337149], [5.107893, 3.69149, 1.02821], [3.649732, 6.10261, 1.787383], [5.107893, 8.527492, 2.402065], [3.649732, 2.238472, 3.055931], [5.107893, 4.686846, 3.867875], [3.649732, 7.037048, 4.573375], [5.107893, 0.738388, 5.12116], [5.107893, 6.568374, 16.993431], [3.649732, 2.22723, 15.748321], [5.107893, 4.59751, 15.075037], [3.649732, 7.068918, 14.577137], [5.107893, 0.666951, 13.856788], [3.649732, 3.088457, 13.025806], [5.107893, 5.590352, 12.39871], [3.649732, 8.030089, 11.785881], [5.107893, 1.66382, 10.964511], [3.649732, 4.103557, 10.351683], [5.107893, 6.605452, 9.724587], [3.649732, 9.026958, 8.893605], [5.107893, 2.624991, 8.173255], [3.649732, 5.096399, 7.675355], [5.107893, 7.466679, 7.002071], [3.649732, 3.125535, 5.756962], [6.566053, 8.955521, 17.629233], [8.024213, 2.656861, 18.177018], [6.566053, 5.007063, 18.882518], [8.024213, 7.455437, 19.694462], [6.566053, 1.166417, 20.348328], [8.024213, 3.591299, 20.96301], [6.566053, 6.002419, 21.722182], [8.024213, 8.431066, 22.413244], [6.566053, 1.262843, 0.337149], [8.024213, 3.69149, 1.02821], [6.566053, 6.10261, 1.787383], [8.024213, 8.527492, 2.402065], [6.566053, 2.238472, 3.055931], [8.024213, 4.686846, 3.867875], [6.566053, 7.037048, 4.573375], [8.024213, 0.738388, 5.12116], [8.024213, 6.568374, 16.993431], [6.566053, 2.22723, 15.748321], [8.024213, 4.59751, 15.075037], [6.566053, 7.068918, 14.577137], [8.024213, 0.666951, 13.856788], [6.566053, 3.088457, 13.025806], [8.024213, 5.590352, 12.39871], [6.566053, 8.030089, 11.785881], [8.024213, 1.66382, 10.964511], [6.566053, 4.103557, 10.351683], [8.024213, 6.605452, 9.724587], [6.566053, 9.026958, 8.893605], [8.024213, 2.624991, 8.173255], [6.566053, 5.096399, 7.675355], [8.024213, 7.466679, 7.002071], [6.566053, 3.125535, 5.756962]]}}, {"cell": "Σ9(221) tilt boundary with one Ti", "site": "in place of one Au, 0.1 Å from site 10, with like sites only 2.92 Å apart, 12 neighbours at 2.79–2.92 Å and the next at 4.09, +0.9 µB", "energy_from_the_grain_eV": -0.034, "dft_version": "0.2.0", "k_mesh": [4, 4, 2], "energy_eV": -1253035.568291278, "stress_GPa": [[1.8807, -0.0, -0.0], [-0.0, 0.9291, -0.0047], [-0.0, -0.0047, 0.1888]], "total_site_moment_bohr_magnetons": 1.07, "start_made_by": "relaxation in the learned potential PET-OMat", "start_angstrom": {"symbols": ["Au", "Au", "Au", "Au", "Au", "Au", "Au", "Au", "Au", "Au", "Au", "Au", "Au", "Au", "Au", "Au", "Au", "Au", "Au", "Au", "Au", "Au", "Au", "Au", "Au", "Au", "Au", "Au", "Au", "Au", "Au", "Au", "Au", "Au", "Au", "Au", "Au", "Au", "Au", "Au", "Au", "Au", "Au", "Au", "Au", "Au", "Au", "Au", "Au", "Au", "Au", "Au", "Au", "Au", "Au", "Au", "Au", "Au", "Au", "Au", "Au", "Au", "Au", "Au", "Au", "Au", "Au", "Au", "Au", "Au", "Au", "Au", "Au", "Au", "Au", "Au", "Au", "Au", "Au", "Au", "Au", "Au", "Au", "Au", "Au", "Au", "Ti", "Au", "Au", "Au", "Au", "Au", "Au", "Au", "Au", "Au"], "cell": [[8.748961, 0.0, 0.0], [0.0, 8.748961, 0.0], [0.0, 0.874896, 22.723757]], "positions": [[0.735923, 8.959609, 17.641948], [2.193602, 2.668721, 18.160687], [0.73454, 5.015939, 18.869408], [2.190501, 7.460058, 19.701962], [0.732612, 1.178807, 20.35114], [2.18923, 3.599351, 20.956824], [0.733357, 6.009033, 21.722873], [2.192557, 8.441703, 22.417087], [0.733002, 1.275927, 0.340859], [2.192606, 3.703158, 1.028657], [0.734935, 6.11448, 1.789235], [2.193626, 8.54426, 2.403308], [0.735472, 2.257578, 3.063444], [2.192286, 4.703001, 3.876545], [0.734431, 7.057213, 4.573031], [2.192423, 0.754969, 5.124811], [2.193947, 6.586168, 16.989737], [0.736743, 2.195389, 15.737283], [2.212622, 4.571151, 15.121082], [0.715895, 7.023022, 14.535263], [2.185551, 0.649114, 13.829857], [0.714823, 3.127644, 13.033693], [2.144374, 5.576582, 12.418015], [0.708862, 7.970773, 11.796961], [2.186069, 1.671442, 10.982202], [0.699995, 4.134106, 10.397514], [2.205165, 6.616835, 9.719919], [0.732573, 9.022146, 8.903984], [2.188144, 2.633084, 8.195546], [0.733242, 5.104416, 7.690426], [2.192501, 7.478489, 7.00359], [0.735395, 3.142277, 5.769992], [3.650676, 8.957438, 17.644579], [5.107751, 2.668721, 18.160687], [3.650676, 5.013077, 18.884344], [5.110852, 7.460058, 19.701962], [3.650676, 1.177244, 20.348294], [5.112123, 3.599351, 20.956824], [3.650676, 6.009177, 21.722505], [5.108796, 8.441703, 22.417087], [3.650676, 1.277358, 0.334015], [5.108747, 3.703158, 1.028657], [3.650676, 6.113212, 1.790672], [5.107727, 8.54426, 2.403308], [3.650676, 2.256119, 3.059116], [5.109067, 4.703001, 3.876545], [3.650676, 7.054807, 4.574451], [5.10893, 0.754969, 5.124811], [5.107406, 6.586168, 16.989737], [3.650676, 2.179532, 15.729529], [5.08873, 4.571151, 15.121082], [3.650676, 7.044063, 14.572658], [5.115802, 0.649114, 13.829857], [3.650676, 3.08916, 13.029997], [5.156979, 5.576582, 12.418015], [3.650676, 8.011973, 11.790978], [5.115284, 1.671442, 10.982202], [3.650676, 4.1236, 10.371394], [5.096188, 6.616835, 9.719919], [3.650676, 9.042833, 8.912475], [5.113209, 2.633084, 8.195546], [3.650676, 5.098786, 7.687497], [5.108852, 7.478489, 7.00359], [3.650676, 3.13586, 5.766919], [6.56543, 8.959609, 17.641948], [8.025157, 2.671024, 18.159261], [6.566813, 5.015939, 18.869408], [8.025157, 7.460054, 19.69452], [6.56874, 1.178807, 20.35114], [8.025157, 3.603117, 20.955647], [6.567996, 6.009033, 21.722873], [8.025157, 8.439828, 22.414846], [6.56835, 1.275927, 0.340859], [8.025157, 3.702519, 1.032299], [6.566418, 6.11448, 1.789235], [8.025157, 8.542536, 2.40566], [6.56588, 2.257578, 3.063444], [8.025157, 4.70443, 3.875754], [6.566922, 7.057213, 4.573031], [8.025157, 0.758175, 5.125203], [8.025157, 6.586012, 16.983409], [6.56461, 2.195389, 15.737283], [8.025157, 4.591808, 15.071516], [6.585458, 7.023022, 14.535263], [8.025157, 0.673681, 13.848023], [6.58653, 3.127644, 13.033693], [8.025157, 5.569801, 12.463505], [6.592491, 7.970773, 11.796961], [8.025157, 1.63277, 10.971386], [6.601358, 4.134106, 10.397514], [8.025157, 6.568476, 9.779665], [6.56878, 9.022146, 8.903984], [8.025157, 2.626387, 8.185693], [6.568111, 5.104416, 7.690426], [8.025157, 7.473935, 7.00805], [6.565958, 3.142277, 5.769992]]}, "relaxed_by_dft_angstrom": {"symbols": ["Au", "Au", "Au", "Au", "Au", "Au", "Au", "Au", "Au", "Au", "Au", "Au", "Au", "Au", "Au", "Au", "Au", "Au", "Au", "Au", "Au", "Au", "Au", "Au", "Au", "Au", "Au", "Au", "Au", "Au", "Au", "Au", "Au", "Au", "Au", "Au", "Au", "Au", "Au", "Au", "Au", "Au", "Au", "Au", "Au", "Au", "Au", "Au", "Au", "Au", "Au", "Au", "Au", "Au", "Au", "Au", "Au", "Au", "Au", "Au", "Au", "Au", "Au", "Au", "Au", "Au", "Au", "Au", "Au", "Au", "Au", "Au", "Au", "Au", "Au", "Au", "Au", "Au", "Au", "Au", "Au", "Au", "Au", "Au", "Au", "Au", "Ti", "Au", "Au", "Au", "Au", "Au", "Au", "Au", "Au", "Au"], "cell": [[8.748961, 0.0, 0.0], [0.0, 8.748961, 0.0], [0.0, 0.874896, 22.723757]], "positions": [[0.734302, 8.962222, 17.645558], [2.195394, 2.671036, 18.167319], [0.735495, 5.015435, 18.87468], [2.1885, 7.46277, 19.702846], [0.732505, 1.176536, 20.36108], [2.188152, 3.600478, 20.961388], [0.732365, 6.007683, 21.72673], [2.192765, 8.441237, 22.416173], [0.732555, 1.280113, 0.34455], [2.193291, 3.706318, 1.028485], [0.73624, 6.1161, 1.790951], [2.194155, 8.544023, 2.398362], [0.73774, 2.257062, 3.065604], [2.192725, 4.700026, 3.8719], [0.733758, 7.055443, 4.568929], [2.192691, 0.750254, 5.125567], [2.195893, 6.583968, 16.993509], [0.736422, 2.203334, 15.744418], [2.213741, 4.572299, 15.113246], [0.715622, 7.029706, 14.547005], [2.187367, 0.6461, 13.839369], [0.717458, 3.117683, 13.035399], [2.152241, 5.582213, 12.416287], [0.712075, 7.981699, 11.802013], [2.186065, 1.672904, 10.966198], [0.702004, 4.132435, 10.402446], [2.201556, 6.61903, 9.721188], [0.729773, 9.023736, 8.891037], [2.191501, 2.626075, 8.184052], [0.734146, 5.097743, 7.702097], [2.195062, 7.468261, 6.99756], [0.734801, 3.144266, 5.765883], [3.650676, 8.95878, 17.647031], [5.105959, 2.671036, 18.167319], [3.650676, 5.016531, 18.891315], [5.112853, 7.46277, 19.702846], [3.650676, 1.179, 20.349281], [5.113201, 3.600478, 20.961388], [3.650676, 6.010942, 21.72059], [5.108588, 8.441237, 22.416173], [3.650676, 1.279295, 0.331344], [5.108062, 3.706318, 1.028485], [3.650676, 6.113545, 1.786917], [5.107198, 8.544023, 2.398362], [3.650676, 2.250734, 3.053528], [5.108627, 4.700026, 3.8719], [3.650676, 7.051111, 4.567877], [5.108662, 0.750254, 5.125567], [5.10546, 6.583968, 16.993509], [3.650676, 2.184434, 15.736728], [5.087612, 4.572299, 15.113246], [3.650676, 7.041939, 14.574614], [5.113986, 0.6461, 13.839369], [3.650676, 3.078023, 13.025108], [5.149112, 5.582213, 12.416287], [3.650676, 8.021692, 11.789021], [5.115288, 1.672904, 10.966198], [3.650676, 4.125821, 10.368835], [5.099796, 6.61903, 9.721188], [3.650676, 9.037072, 8.901295], [5.109852, 2.626075, 8.184052], [3.650676, 5.092543, 7.686332], [5.10629, 7.468261, 6.99756], [3.650676, 3.131753, 5.758276], [6.56705, 8.962222, 17.645558], [8.025157, 2.667645, 18.170133], [6.565858, 5.015435, 18.87468], [8.025157, 7.458733, 19.697229], [6.568847, 1.176536, 20.36108], [8.025157, 3.601617, 20.959474], [6.568988, 6.007683, 21.72673], [8.025157, 8.43439, 22.417342], [6.568798, 1.280113, 0.34455], [8.025157, 3.70434, 1.037028], [6.565113, 6.1161, 1.790951], [8.025157, 8.544547, 2.398418], [6.563613, 2.257062, 3.065604], [8.025157, 4.703815, 3.87196], [6.567594, 7.055443, 4.568929], [8.025157, 0.754265, 5.119406], [8.025157, 6.580426, 16.990572], [6.564931, 2.203334, 15.744418], [8.025157, 4.597083, 15.065186], [6.585731, 7.029706, 14.547005], [8.025157, 0.673035, 13.857923], [6.583895, 3.117683, 13.035399], [8.025157, 5.580849, 12.453367], [6.589278, 7.981699, 11.802013], [8.025157, 1.635722, 10.96505], [6.599349, 4.132435, 10.402446], [8.025157, 6.580653, 9.774659], [6.57158, 9.023736, 8.891037], [8.025157, 2.62947, 8.179264], [6.567206, 5.097743, 7.702097], [8.025157, 7.465499, 6.998867], [6.566552, 3.144266, 5.765883]]}}, {"cell": "Σ9(221) tilt boundary with one Ti", "site": "in place of one Au, 0.0 Å from site 9, with like sites only 2.92 Å apart, 12 neighbours at 2.80–2.90 Å and the next at 4.07, +0.8 µB", "energy_from_the_grain_eV": 0.037, "dft_version": "0.2.0", "k_mesh": [4, 4, 2], "energy_eV": -1253035.4972660139, "stress_GPa": [[1.9199, -0.0, -0.0], [-0.0, 0.9216, -0.0579], [-0.0, -0.0579, 0.2148]], "total_site_moment_bohr_magnetons": 0.96, "start_made_by": "relaxation in the learned potential PET-OMat", "start_angstrom": {"symbols": ["Au", "Au", "Au", "Au", "Au", "Au", "Au", "Au", "Au", "Au", "Au", "Au", "Au", "Au", "Au", "Au", "Au", "Au", "Au", "Au", "Au", "Au", "Au", "Au", "Au", "Au", "Au", "Au", "Au", "Au", "Au", "Au", "Au", "Au", "Au", "Au", "Au", "Au", "Au", "Au", "Au", "Au", "Au", "Au", "Au", "Au", "Au", "Au", "Au", "Au", "Au", "Au", "Au", "Au", "Au", "Au", "Au", "Au", "Au", "Au", "Au", "Au", "Au", "Au", "Au", "Au", "Au", "Ti", "Au", "Au", "Au", "Au", "Au", "Au", "Au", "Au", "Au", "Au", "Au", "Au", "Au", "Au", "Au", "Au", "Au", "Au", "Au", "Au", "Au", "Au", "Au", "Au", "Au", "Au", "Au", "Au"], "cell": [[8.748961, 0.0, 0.0], [0.0, 8.748961, 0.0], [0.0, 0.874896, 22.723757]], "positions": [[0.710679, 8.938753, 17.671841], [2.18521, 2.649248, 18.200998], [0.709971, 5.066039, 18.92563], [2.145993, 7.467746, 19.69199], [0.713822, 1.127519, 20.350416], [2.186926, 3.604842, 20.968593], [0.706648, 6.035827, 21.681144], [2.207421, 8.447979, 22.434165], [0.73556, 1.26642, 0.346027], [2.1927, 3.704685, 1.020399], [0.732364, 6.114772, 1.774168], [2.190766, 8.542036, 2.418157], [0.73405, 2.253814, 3.056732], [2.193181, 4.701335, 3.860109], [0.732894, 7.050809, 4.570952], [2.187912, 0.752221, 5.140193], [2.20032, 6.553052, 16.982978], [0.738351, 2.220684, 15.764362], [2.194586, 4.58228, 15.070084], [0.73031, 7.054565, 14.578238], [2.189501, 0.660912, 13.877168], [0.734176, 3.076499, 13.030246], [2.19331, 5.584964, 12.399321], [0.734951, 8.032027, 11.792323], [2.193199, 1.659952, 10.964146], [0.733812, 4.101668, 10.358775], [2.193297, 6.60896, 9.732541], [0.733508, 9.027444, 8.893459], [2.191961, 2.623029, 8.167549], [0.734385, 5.098292, 7.687683], [2.19223, 7.463304, 7.003666], [0.733751, 3.148733, 5.75216], [3.650677, 8.934359, 17.645591], [5.116143, 2.649248, 18.200998], [3.650677, 5.007952, 18.889841], [5.15536, 7.467746, 19.69199], [3.650677, 1.175845, 20.352696], [5.114427, 3.604842, 20.968593], [3.650677, 6.026564, 21.707332], [5.093932, 8.447979, 22.434165], [3.650677, 1.282421, 0.341087], [5.108653, 3.704685, 1.020399], [3.650677, 6.10751, 1.786817], [5.110587, 8.542036, 2.418157], [3.650677, 2.241514, 3.067125], [5.108173, 4.701335, 3.860109], [3.650677, 7.053058, 4.573529], [5.113442, 0.752221, 5.140193], [5.101033, 6.553052, 16.982978], [3.650677, 2.215579, 15.776688], [5.106767, 4.58228, 15.070084], [3.650677, 7.060027, 14.576575], [5.111852, 0.660912, 13.877168], [3.650677, 3.072979, 13.031579], [5.108043, 5.584964, 12.399321], [3.650677, 8.033438, 11.799418], [5.108154, 1.659952, 10.964146], [3.650677, 4.096102, 10.355074], [5.108056, 6.60896, 9.732541], [3.650677, 9.026665, 8.89252], [5.109392, 2.623029, 8.167549], [3.650677, 5.098961, 7.688329], [5.109123, 7.463304, 7.003666], [3.650677, 3.146111, 5.754237], [6.590674, 8.938753, 17.671841], [8.025157, 2.717113, 18.163391], [6.591383, 5.066039, 18.92563], [8.025157, 7.473702, 19.687625], [6.587531, 1.127519, 20.350416], [8.025157, 3.556937, 20.976537], [6.594705, 6.035827, 21.681144], [8.025157, 8.428597, 22.386613], [6.565793, 1.26642, 0.346027], [8.025157, 3.704782, 1.016955], [6.568989, 6.114772, 1.774168], [8.025157, 8.540833, 2.420665], [6.567304, 2.253814, 3.056732], [8.025157, 4.701987, 3.855819], [6.568459, 7.050809, 4.570952], [8.025157, 0.756223, 5.146136], [8.025157, 6.585597, 17.01888], [6.563003, 2.220684, 15.764362], [8.025157, 4.591624, 15.088397], [6.571043, 7.054565, 14.578238], [8.025157, 0.662373, 13.870363], [6.567177, 3.076499, 13.030246], [8.025157, 5.584559, 12.410411], [6.566403, 8.032027, 11.792323], [8.025157, 1.662721, 10.965081], [6.567541, 4.101668, 10.358775], [8.025157, 6.607399, 9.735586], [6.567845, 9.027444, 8.893459], [8.025157, 2.625323, 8.170098], [6.566969, 5.098292, 7.687683], [8.025157, 7.462008, 7.004213], [6.567602, 3.148733, 5.75216]]}, "relaxed_by_dft_angstrom": {"symbols": ["Au", "Au", "Au", "Au", "Au", "Au", "Au", "Au", "Au", "Au", "Au", "Au", "Au", "Au", "Au", "Au", "Au", "Au", "Au", "Au", "Au", "Au", "Au", "Au", "Au", "Au", "Au", "Au", "Au", "Au", "Au", "Au", "Au", "Au", "Au", "Au", "Au", "Au", "Au", "Au", "Au", "Au", "Au", "Au", "Au", "Au", "Au", "Au", "Au", "Au", "Au", "Au", "Au", "Au", "Au", "Au", "Au", "Au", "Au", "Au", "Au", "Au", "Au", "Au", "Au", "Au", "Au", "Ti", "Au", "Au", "Au", "Au", "Au", "Au", "Au", "Au", "Au", "Au", "Au", "Au", "Au", "Au", "Au", "Au", "Au", "Au", "Au", "Au", "Au", "Au", "Au", "Au", "Au", "Au", "Au", "Au"], "cell": [[8.748961, 0.0, 0.0], [0.0, 8.748961, 0.0], [0.0, 0.874896, 22.723757]], "positions": [[0.712843, 8.949976, 17.681072], [2.185679, 2.651689, 18.203371], [0.715594, 5.0608, 18.919429], [2.151281, 7.46124, 19.69903], [0.713496, 1.128153, 20.358711], [2.187445, 3.603652, 20.966372], [0.709737, 6.035174, 21.690775], [2.203905, 8.443211, 22.434692], [0.731746, 1.274631, 0.344064], [2.191053, 3.70482, 1.021209], [0.734783, 6.118782, 1.786474], [2.193697, 8.542187, 2.406248], [0.735653, 2.256997, 3.052944], [2.191994, 4.698799, 3.866772], [0.732613, 7.053222, 4.568855], [2.188021, 0.748772, 5.131156], [2.197921, 6.566797, 16.985406], [0.741753, 2.218811, 15.762858], [2.195235, 4.586341, 15.07311], [0.730372, 7.055565, 14.574474], [2.192404, 0.65918, 13.871451], [0.735153, 3.075049, 13.030851], [2.19239, 5.58393, 12.398227], [0.733401, 8.031282, 11.791278], [2.194716, 1.656676, 10.965176], [0.735569, 4.099458, 10.358111], [2.19172, 6.606878, 9.72912], [0.733721, 9.025268, 8.895333], [2.192462, 2.621611, 8.171302], [0.732454, 5.097393, 7.683431], [2.191878, 7.462957, 6.999985], [0.734448, 3.139132, 5.754156], [3.650677, 8.946282, 17.654994], [5.115675, 2.651689, 18.203371], [3.650677, 5.006754, 18.886879], [5.150072, 7.46124, 19.69903], [3.650677, 1.171581, 20.364732], [5.113908, 3.603652, 20.966372], [3.650677, 6.022696, 21.719993], [5.097449, 8.443211, 22.434692], [3.650677, 1.286788, 0.340082], [5.110301, 3.70482, 1.021209], [3.650677, 6.102293, 1.794158], [5.107656, 8.542187, 2.406248], [3.650677, 2.244172, 3.066436], [5.109359, 4.698799, 3.866772], [3.650677, 7.050674, 4.571058], [5.113332, 0.748772, 5.131156], [5.103432, 6.566797, 16.985406], [3.650677, 2.21718, 15.774223], [5.106118, 4.586341, 15.07311], [3.650677, 7.056973, 14.579098], [5.108949, 0.65918, 13.871451], [3.650677, 3.075238, 13.032635], [5.108963, 5.58393, 12.398227], [3.650677, 8.026977, 11.797639], [5.106637, 1.656676, 10.965176], [3.650677, 4.096988, 10.356532], [5.109634, 6.606878, 9.72912], [3.650677, 9.021966, 8.891236], [5.108891, 2.621611, 8.171302], [3.650677, 5.095409, 7.687662], [5.109475, 7.462957, 6.999985], [3.650677, 3.136351, 5.755862], [6.58851, 8.949976, 17.681072], [8.025157, 2.733481, 18.152961], [6.58576, 5.0608, 18.919429], [8.025157, 7.461896, 19.670577], [6.587857, 1.128153, 20.358711], [8.025157, 3.559874, 20.971716], [6.591616, 6.035174, 21.690775], [8.025157, 8.425575, 22.389547], [6.569607, 1.274631, 0.344064], [8.025157, 3.719905, 1.021158], [6.566571, 6.118782, 1.786474], [8.025157, 8.544059, 2.408775], [6.5657, 2.256997, 3.052944], [8.025157, 4.701288, 3.864832], [6.56874, 7.053222, 4.568855], [8.025157, 0.754139, 5.133802], [8.025157, 6.589565, 17.010549], [6.5596, 2.218811, 15.762858], [8.025157, 4.591302, 15.089189], [6.570981, 7.055565, 14.574474], [8.025157, 0.663775, 13.872886], [6.5662, 3.075049, 13.030851], [8.025157, 5.581015, 12.406708], [6.567952, 8.031282, 11.791278], [8.025157, 1.662162, 10.965067], [6.565784, 4.099458, 10.358111], [8.025157, 6.605202, 9.732974], [6.567632, 9.025268, 8.895333], [8.025157, 2.625487, 8.172158], [6.568899, 5.097393, 7.683431], [8.025157, 7.467772, 7.000635], [6.566905, 3.139132, 5.754156]]}}, {"cell": "Σ9(221) tilt boundary with one Ti", "site": "in place of one Au, 0.1 Å from site 4, with like sites only 2.92 Å apart, 11 neighbours at 2.81–2.92 Å and the next at 3.70, +0.8 µB", "energy_from_the_grain_eV": 0.091, "dft_version": "0.2.0", "k_mesh": [4, 4, 2], "energy_eV": -1253035.443793558, "stress_GPa": [[1.9926, -0.0, -0.0], [-0.0, 0.87, -0.0308], [-0.0, -0.0308, 0.1623]], "total_site_moment_bohr_magnetons": 0.91, "start_made_by": "relaxation in the learned potential PET-OMat", "start_angstrom": {"symbols": ["Au", "Au", "Au", "Au", "Au", "Au", "Au", "Au", "Au", "Au", "Au", "Au", "Au", "Au", "Au", "Au", "Au", "Au", "Au", "Au", "Au", "Au", "Au", "Au", "Au", "Au", "Au", "Au", "Ti", "Au", "Au", "Au", "Au", "Au", "Au", "Au", "Au", "Au", "Au", "Au", "Au", "Au", "Au", "Au", "Au", "Au", "Au", "Au", "Au", "Au", "Au", "Au", "Au", "Au", "Au", "Au", "Au", "Au", "Au", "Au", "Au", "Au", "Au", "Au", "Au", "Au", "Au", "Au", "Au", "Au", "Au", "Au", "Au", "Au", "Au", "Au", "Au", "Au", "Au", "Au", "Au", "Au", "Au", "Au", "Au", "Au", "Au", "Au", "Au", "Au", "Au", "Au", "Au", "Au", "Au", "Au"], "cell": [[8.748961, 0.0, 0.0], [0.0, 8.748961, 0.0], [0.0, 0.874896, 22.723757]], "positions": [[0.734855, 8.959195, 17.631408], [2.192516, 2.658599, 18.178735], [0.735614, 5.008097, 18.888859], [2.192516, 7.455578, 19.700664], [0.736206, 1.165545, 20.352845], [2.192516, 3.590583, 20.970598], [0.735953, 6.002004, 21.733012], [2.192516, 8.428428, 22.429101], [0.735709, 1.261728, 0.345321], [2.192516, 3.685973, 1.040747], [0.734837, 6.092942, 1.804201], [2.192516, 8.530617, 2.420485], [0.734068, 2.244779, 3.07513], [2.192516, 4.671419, 3.895102], [0.727195, 7.032472, 4.574384], [2.192516, 0.729296, 5.146472], [2.192516, 6.569887, 16.996238], [0.734364, 2.231035, 15.747765], [2.192516, 4.604614, 15.071746], [0.732101, 7.074556, 14.581799], [2.192516, 0.673253, 13.851219], [0.732971, 3.097226, 13.025252], [2.192516, 5.594525, 12.393067], [0.732983, 8.02711, 11.784149], [2.192516, 1.660334, 10.946275], [0.762181, 4.08075, 10.326179], [2.192516, 6.664974, 9.728114], [0.770457, 9.110277, 8.812315], [2.192516, 2.70874, 8.250965], [0.754484, 5.101535, 7.691532], [2.192516, 7.437364, 6.987701], [0.771735, 3.0873, 5.834358], [3.650177, 8.959195, 17.631408], [5.109102, 2.659256, 18.178681], [3.649418, 5.008097, 18.888859], [5.108011, 7.455681, 19.701804], [3.648827, 1.165545, 20.352845], [5.108111, 3.591095, 20.966366], [3.64908, 6.002004, 21.733012], [5.105115, 8.431494, 22.420157], [3.649323, 1.261728, 0.345321], [5.108012, 3.69007, 1.035975], [3.650196, 6.092942, 1.804201], [5.107484, 8.527272, 2.404865], [3.650964, 2.244779, 3.07513], [5.105528, 4.674064, 3.892872], [3.657837, 7.032472, 4.574384], [5.111589, 0.749216, 5.109819], [5.107575, 6.571289, 16.999578], [3.650669, 2.231035, 15.747765], [5.112016, 4.604517, 15.077792], [3.652931, 7.074556, 14.581799], [5.106352, 0.670803, 13.847182], [3.652062, 3.097226, 13.025252], [5.103651, 5.582067, 12.388028], [3.65205, 8.02711, 11.784149], [5.111084, 1.645756, 10.972071], [3.622852, 4.08075, 10.326179], [5.105089, 6.619801, 9.719904], [3.614575, 9.110277, 8.812315], [5.072537, 2.663295, 8.197607], [3.630549, 5.101535, 7.691532], [5.116974, 7.49627, 7.006584], [3.613298, 3.0873, 5.834358], [6.566997, 8.958164, 17.636379], [8.024891, 2.659256, 18.178681], [6.566997, 5.009402, 18.886711], [8.025983, 7.455681, 19.701804], [6.566997, 1.166378, 20.35577], [8.025883, 3.591095, 20.966366], [6.566997, 6.002754, 21.730017], [8.028879, 8.431494, 22.420157], [6.566997, 1.264746, 0.342877], [8.025982, 3.69007, 1.035975], [6.566997, 6.100644, 1.789823], [8.026509, 8.527272, 2.404865], [6.566997, 2.247933, 3.064163], [8.028466, 4.674064, 3.892872], [6.566997, 7.03351, 4.573275], [8.022405, 0.749216, 5.109819], [8.026419, 6.571289, 16.999578], [6.566997, 2.223329, 15.74773], [8.021978, 4.604517, 15.077792], [6.566997, 7.081479, 14.583783], [8.027641, 0.670803, 13.847182], [6.566997, 3.093069, 13.028388], [8.030342, 5.582067, 12.388028], [6.566997, 8.017602, 11.780511], [8.02291, 1.645756, 10.972071], [6.566997, 4.09553, 10.35518], [8.028905, 6.619801, 9.719904], [6.566997, 9.057684, 8.885098], [8.061457, 2.663295, 8.197607], [6.566997, 5.120382, 7.682433], [8.017019, 7.49627, 7.006584], [6.566997, 3.127899, 5.782663]]}, "relaxed_by_dft_angstrom": {"symbols": ["Au", "Au", "Au", "Au", "Au", "Au", "Au", "Au", "Au", "Au", "Au", "Au", "Au", "Au", "Au", "Au", "Au", "Au", "Au", "Au", "Au", "Au", "Au", "Au", "Au", "Au", "Au", "Au", "Ti", "Au", "Au", "Au", "Au", "Au", "Au", "Au", "Au", "Au", "Au", "Au", "Au", "Au", "Au", "Au", "Au", "Au", "Au", "Au", "Au", "Au", "Au", "Au", "Au", "Au", "Au", "Au", "Au", "Au", "Au", "Au", "Au", "Au", "Au", "Au", "Au", "Au", "Au", "Au", "Au", "Au", "Au", "Au", "Au", "Au", "Au", "Au", "Au", "Au", "Au", "Au", "Au", "Au", "Au", "Au", "Au", "Au", "Au", "Au", "Au", "Au", "Au", "Au", "Au", "Au", "Au", "Au"], "cell": [[8.748961, 0.0, 0.0], [0.0, 8.748961, 0.0], [0.0, 0.874896, 22.723757]], "positions": [[0.732943, 8.957176, 17.633522], [2.192516, 2.65678, 18.182795], [0.737472, 5.005519, 18.890894], [2.192516, 7.454522, 19.697573], [0.737622, 1.161108, 20.357656], [2.192516, 3.588219, 20.972181], [0.733702, 5.999816, 21.728427], [2.192516, 8.41964, 22.422464], [0.736262, 1.263403, 0.343865], [2.192516, 3.69166, 1.033042], [0.73052, 6.096742, 1.799299], [2.192516, 8.522635, 2.401438], [0.73256, 2.246947, 3.066282], [2.192516, 4.66852, 3.876354], [0.728961, 7.018205, 4.574321], [2.192516, 0.71666, 5.107612], [2.192516, 6.56801, 16.998182], [0.735809, 2.238372, 15.75735], [2.192516, 4.613477, 15.065576], [0.728701, 7.083745, 14.591577], [2.192516, 0.678266, 13.864844], [0.731168, 3.098055, 13.029566], [2.192516, 5.588822, 12.389638], [0.73628, 8.030195, 11.801535], [2.192516, 1.664576, 10.95675], [0.758374, 4.081517, 10.328305], [2.192516, 6.669122, 9.729225], [0.765398, 9.109176, 8.833184], [2.192516, 2.700522, 8.22701], [0.751279, 5.095999, 7.687915], [2.192516, 7.452799, 6.991747], [0.769668, 3.080522, 5.82038], [3.65209, 8.957176, 17.633522], [5.107951, 2.654787, 18.187533], [3.647561, 5.005519, 18.890894], [5.110747, 7.455788, 19.701718], [3.647411, 1.161108, 20.357656], [5.104601, 3.588906, 20.969501], [3.651331, 5.999816, 21.728427], [5.106032, 8.42982, 22.415548], [3.648771, 1.263403, 0.343865], [5.109234, 3.694759, 1.033394], [3.654513, 6.096742, 1.799299], [5.108613, 8.528854, 2.393312], [3.652473, 2.246947, 3.066282], [5.107525, 4.668256, 3.883912], [3.656072, 7.018205, 4.574321], [5.110552, 0.730799, 5.09903], [5.108048, 6.563565, 17.008012], [3.649224, 2.238372, 15.75735], [5.10945, 4.613738, 15.071227], [3.656331, 7.083745, 14.591577], [5.109051, 0.684538, 13.856306], [3.653865, 3.098055, 13.029566], [5.103006, 5.595282, 12.391496], [3.648753, 8.030195, 11.801535], [5.116542, 1.651311, 10.974173], [3.626658, 4.081517, 10.328305], [5.102665, 6.624338, 9.725741], [3.619635, 9.109176, 8.833184], [5.074823, 2.655565, 8.189752], [3.633753, 5.095999, 7.687915], [5.109219, 7.488702, 7.007854], [3.615365, 3.080522, 5.82038], [6.566997, 8.957737, 17.630774], [8.026043, 2.654787, 18.187533], [6.566997, 5.004435, 18.899432], [8.023247, 7.455788, 19.701718], [6.566997, 1.168068, 20.356315], [8.029393, 3.588906, 20.969501], [6.566997, 6.001807, 21.729374], [8.027961, 8.42982, 22.415548], [6.566997, 1.270412, 0.340399], [8.02476, 3.694759, 1.033394], [6.566997, 6.106295, 1.789565], [8.025381, 8.528854, 2.393312], [6.566997, 2.243611, 3.062873], [8.026469, 4.668256, 3.883912], [6.566997, 7.020344, 4.576826], [8.023442, 0.730799, 5.09903], [8.025946, 6.563565, 17.008012], [6.566997, 2.24298, 15.75926], [8.024543, 4.613738, 15.071227], [6.566997, 7.099557, 14.599752], [8.024943, 0.684538, 13.856306], [6.566997, 3.107311, 13.028643], [8.030988, 5.595282, 12.391496], [6.566997, 8.027178, 11.794361], [8.017451, 1.651311, 10.974173], [6.566997, 4.106329, 10.356019], [8.031328, 6.624338, 9.725741], [6.566997, 9.050599, 8.887305], [8.05917, 2.655565, 8.189752], [6.566997, 5.114604, 7.681306], [8.024774, 7.488702, 7.007854], [6.566997, 3.115176, 5.773811]]}}, {"cell": "clean Σ11(113) tilt boundary", "k_mesh": [4, 4, 2], "energy_eV": -1263695.1050534805, "stress_GPa": [[1.6013, 0.0228, -0.0602], [0.0228, 1.009, -0.0839], [-0.0602, -0.0839, 0.1366]], "total_site_moment_bohr_magnetons": 0.0, "start_made_by": "relaxation in the learned potential PET-OMat", "start_angstrom": {"symbols": ["Au", "Au", "Au", "Au", "Au", "Au", "Au", "Au", "Au", "Au", "Au", "Au", "Au", "Au", "Au", "Au", "Au", "Au", "Au", "Au", "Au", "Au", "Au", "Au", "Au", "Au", "Au", "Au", "Au", "Au", "Au", "Au", "Au", "Au", "Au", "Au", "Au", "Au", "Au", "Au", "Au", "Au", "Au", "Au", "Au", "Au", "Au", "Au", "Au", "Au", "Au", "Au", "Au", "Au", "Au", "Au", "Au", "Au", "Au", "Au", "Au", "Au", "Au", "Au", "Au", "Au", "Au", "Au", "Au", "Au", "Au", "Au", "Au", "Au", "Au", "Au", "Au", "Au", "Au", "Au", "Au", "Au", "Au", "Au", "Au", "Au", "Au", "Au", "Au", "Au", "Au", "Au", "Au", "Au", "Au", "Au"], "cell": [[8.748961, 0.0, -0.0], [0.0, 9.672341, 0.0], [-1.45816, 0.322411, 20.203903]], "positions": [[1.474496, 0.889188, 15.903014], [1.472455, 3.501271, 17.052538], [0.012107, 1.27836, 18.371809], [0.009896, 3.880504, 19.562474], [2.925532, 1.340649, 0.649553], [2.923322, 3.942793, 1.840217], [1.462973, 1.719882, 3.159488], [1.460933, 4.331966, 4.309012], [0.013176, 3.117841, 14.535569], [1.46879, 0.89803, 13.159774], [1.469209, 3.515287, 12.022887], [0.009664, 1.307419, 10.686783], [2.925765, 3.913735, 9.525243], [1.46622, 1.705866, 8.18914], [1.466639, 4.323123, 7.052253], [2.922253, 2.103312, 5.676458], [2.932656, 5.725358, 15.903014], [2.930615, 8.337442, 17.052538], [1.470267, 6.114531, 18.371809], [1.468057, 8.716675, 19.562474], [4.383692, 6.17682, 0.649553], [4.381482, 8.778964, 1.840217], [2.921134, 6.556053, 3.159488], [2.919093, 9.168136, 4.309012], [1.471336, 7.954012, 14.535569], [2.92695, 5.734201, 13.159774], [2.927369, 8.351458, 12.022887], [1.467824, 6.143589, 10.686783], [4.383925, 8.749905, 9.525243], [2.92438, 6.542037, 8.18914], [2.924799, 9.159294, 7.052253], [4.380413, 6.939483, 5.676458], [4.390816, 0.889188, 15.903014], [4.388776, 3.501271, 17.052538], [2.928428, 1.27836, 18.371809], [2.926217, 3.880504, 19.562474], [5.841853, 1.340649, 0.649553], [5.839642, 3.942793, 1.840217], [4.379294, 1.719882, 3.159488], [4.377253, 4.331966, 4.309012], [2.929496, 3.117841, 14.535569], [4.38511, 0.89803, 13.159774], [4.385529, 3.515287, 12.022887], [2.925984, 1.307419, 10.686783], [5.842086, 3.913735, 9.525243], [4.382541, 1.705866, 8.18914], [4.382959, 4.323123, 7.052253], [5.838574, 2.103312, 5.676458], [5.848977, 5.725358, 15.903014], [5.846936, 8.337442, 17.052538], [4.386588, 6.114531, 18.371809], [4.384377, 8.716675, 19.562474], [7.300013, 6.17682, 0.649553], [7.297802, 8.778964, 1.840217], [5.837454, 6.556053, 3.159488], [5.835413, 9.168136, 4.309012], [4.387656, 7.954012, 14.535569], [5.84327, 5.734201, 13.159774], [5.843689, 8.351458, 12.022887], [4.384144, 6.143589, 10.686783], [7.300246, 8.749905, 9.525243], [5.840701, 6.542037, 8.18914], [5.84112, 9.159294, 7.052253], [7.296734, 6.939483, 5.676458], [7.307137, 0.889188, 15.903014], [7.305096, 3.501271, 17.052538], [5.844748, 1.27836, 18.371809], [5.842537, 3.880504, 19.562474], [0.009212, 1.340649, 0.649553], [0.007001, 3.942793, 1.840217], [7.295614, 1.719882, 3.159488], [7.293574, 4.331966, 4.309012], [5.845817, 3.117841, 14.535569], [7.301431, 0.89803, 13.159774], [7.30185, 3.515287, 12.022887], [5.842305, 1.307419, 10.686783], [0.009445, 3.913735, 9.525243], [7.298861, 1.705866, 8.18914], [7.29928, 4.323123, 7.052253], [0.005933, 2.103312, 5.676458], [0.016336, 5.725358, 15.903014], [0.014295, 8.337442, 17.052538], [7.302908, 6.114531, 18.371809], [7.300698, 8.716675, 19.562474], [1.467372, 6.17682, 0.649553], [1.465161, 8.778964, 1.840217], [0.004813, 6.556053, 3.159488], [0.002772, 9.168136, 4.309012], [7.303977, 7.954012, 14.535569], [0.010629, 5.734201, 13.159774], [0.011048, 8.351458, 12.022887], [7.300465, 6.143589, 10.686783], [1.467605, 8.749905, 9.525243], [0.00806, 6.542037, 8.18914], [0.008479, 9.159294, 7.052253], [1.464093, 6.939483, 5.676458]]}, "relaxed_by_dft_angstrom": {"symbols": ["Au", "Au", "Au", "Au", "Au", "Au", "Au", "Au", "Au", "Au", "Au", "Au", "Au", "Au", "Au", "Au", "Au", "Au", "Au", "Au", "Au", "Au", "Au", "Au", "Au", "Au", "Au", "Au", "Au", "Au", "Au", "Au", "Au", "Au", "Au", "Au", "Au", "Au", "Au", "Au", "Au", "Au", "Au", "Au", "Au", "Au", "Au", "Au", "Au", "Au", "Au", "Au", "Au", "Au", "Au", "Au", "Au", "Au", "Au", "Au", "Au", "Au", "Au", "Au", "Au", "Au", "Au", "Au", "Au", "Au", "Au", "Au", "Au", "Au", "Au", "Au", "Au", "Au", "Au", "Au", "Au", "Au", "Au", "Au", "Au", "Au", "Au", "Au", "Au", "Au", "Au", "Au", "Au", "Au", "Au", "Au"], "cell": [[8.748961, 0.0, 0.0], [0.0, 9.672341, 0.0], [-1.45816, 0.322411, 20.203903]], "positions": [[1.462733, 0.82337, 15.901835], [1.465332, 3.448402, 17.048125], [0.008065, 1.247848, 18.374719], [0.009498, 3.867455, 19.557189], [2.92593, 1.353698, 0.654838], [2.927363, 3.973306, 1.837307], [1.470097, 1.772751, 3.163901], [1.472696, 4.397784, 4.310191], [0.010022, 3.039723, 14.536268], [1.473554, 0.843399, 13.15572], [1.470501, 3.47619, 12.028495], [0.010741, 1.298794, 10.679949], [2.924688, 3.92236, 9.532078], [1.464928, 1.744964, 8.183531], [1.461875, 4.377754, 7.056307], [2.925407, 2.181431, 5.675758], [2.920893, 5.65954, 15.901835], [2.923492, 8.284573, 17.048125], [1.466226, 6.084018, 18.374719], [1.467659, 8.703626, 19.557189], [4.384091, 6.189869, 0.654838], [4.385524, 8.809476, 1.837307], [2.928257, 6.608922, 3.163901], [2.930856, 9.233954, 4.310191], [1.468182, 7.875893, 14.536268], [2.931714, 5.67957, 13.15572], [2.928662, 8.31236, 12.028495], [1.468901, 6.134964, 10.679949], [4.382848, 8.75853, 9.532078], [2.923088, 6.581134, 8.183531], [2.920035, 9.213925, 7.056307], [4.383567, 7.017601, 5.675758], [4.379053, 0.82337, 15.901835], [4.381652, 3.448402, 17.048125], [2.924386, 1.247848, 18.374719], [2.925819, 3.867455, 19.557189], [5.842251, 1.353698, 0.654838], [5.843684, 3.973306, 1.837307], [4.386417, 1.772751, 3.163901], [4.389017, 4.397784, 4.310191], [2.926343, 3.039723, 14.536268], [4.389874, 0.843399, 13.15572], [4.386822, 3.47619, 12.028495], [2.927061, 1.298794, 10.679949], [5.841008, 3.92236, 9.532078], [4.381248, 1.744964, 8.183531], [4.378195, 4.377754, 7.056307], [5.841727, 2.181431, 5.675758], [5.837213, 5.65954, 15.901835], [5.839812, 8.284573, 17.048125], [4.382546, 6.084018, 18.374719], [4.383979, 8.703626, 19.557189], [7.300411, 6.189869, 0.654838], [7.301844, 8.809476, 1.837307], [5.844578, 6.608922, 3.163901], [5.847177, 9.233954, 4.310191], [4.384503, 7.875893, 14.536268], [5.848035, 5.67957, 13.15572], [5.844982, 8.31236, 12.028495], [4.385221, 6.134964, 10.679949], [7.299168, 8.75853, 9.532078], [5.839408, 6.581134, 8.183531], [5.836355, 9.213925, 7.056307], [7.299887, 7.017601, 5.675758], [7.295373, 0.82337, 15.901835], [7.297973, 3.448402, 17.048125], [5.840706, 1.247848, 18.374719], [5.842139, 3.867455, 19.557189], [0.00961, 1.353698, 0.654838], [0.011043, 3.973306, 1.837307], [7.302738, 1.772751, 3.163901], [7.305337, 4.397784, 4.310191], [5.842663, 3.039723, 14.536268], [7.306195, 0.843399, 13.15572], [7.303142, 3.47619, 12.028495], [5.843382, 1.298794, 10.679949], [0.008368, 3.92236, 9.532078], [7.297568, 1.744964, 8.183531], [7.294516, 4.377754, 7.056307], [0.009086, 2.181431, 5.675758], [0.004572, 5.65954, 15.901835], [0.007172, 8.284573, 17.048125], [7.298866, 6.084018, 18.374719], [7.300299, 8.703626, 19.557189], [1.46777, 6.189869, 0.654838], [1.469203, 8.809476, 1.837307], [0.011937, 6.608922, 3.163901], [0.014536, 9.233954, 4.310191], [7.300823, 7.875893, 14.536268], [0.015394, 5.67957, 13.15572], [0.012341, 8.31236, 12.028495], [7.301542, 6.134964, 10.679949], [1.466528, 8.75853, 9.532078], [0.006767, 6.581134, 8.183531], [0.003715, 9.213925, 7.056307], [1.467247, 7.017601, 5.675758]]}}, {"cell": "Σ11(113) tilt boundary with one Ti", "site": "in place of one Au, 0.0 Å from site 2, with like sites only 2.92 Å apart, 12 neighbours at 2.81–2.94 Å and the next at 4.12, +0.7 µB", "energy_from_the_grain_eV": -0.098, "dft_version": "0.2.0", "k_mesh": [4, 4, 2], "energy_eV": -1253037.089037596, "stress_GPa": [[1.6892, 0.031, -0.0264], [0.031, 1.1202, -0.0732], [-0.0264, -0.0732, 0.2745]], "total_site_moment_bohr_magnetons": 0.79, "start_made_by": "relaxation in the learned potential PET-OMat", "start_angstrom": {"symbols": ["Au", "Au", "Au", "Au", "Au", "Au", "Au", "Au", "Au", "Au", "Au", "Au", "Au", "Au", "Au", "Au", "Au", "Au", "Au", "Au", "Au", "Au", "Au", "Au", "Au", "Au", "Au", "Au", "Au", "Au", "Au", "Au", "Au", "Au", "Au", "Au", "Au", "Au", "Au", "Au", "Au", "Au", "Au", "Au", "Au", "Au", "Au", "Au", "Au", "Au", "Au", "Au", "Au", "Au", "Au", "Au", "Au", "Au", "Ti", "Au", "Au", "Au", "Au", "Au", "Au", "Au", "Au", "Au", "Au", "Au", "Au", "Au", "Au", "Au", "Au", "Au", "Au", "Au", "Au", "Au", "Au", "Au", "Au", "Au", "Au", "Au", "Au", "Au", "Au", "Au", "Au", "Au", "Au", "Au", "Au", "Au"], "cell": [[8.748961, 0.0, 0.0], [0.0, 9.672341, 0.0], [-1.45816, 0.322411, 20.203903]], "positions": [[1.462692, 0.79956, 15.893655], [1.462959, 3.430721, 17.057584], [0.007398, 1.243337, 18.373715], [0.005697, 3.870225, 19.562848], [2.923913, 1.364707, 0.655567], [2.926962, 3.989346, 1.843123], [1.468373, 1.79408, 3.167934], [1.47376, 4.420733, 4.318984], [0.010085, 3.002642, 14.542613], [1.474974, 0.794953, 13.143707], [1.474466, 3.445673, 12.034319], [0.027988, 1.322687, 10.672925], [2.933434, 3.951423, 9.543535], [1.471827, 1.766811, 8.175017], [1.464088, 4.412366, 7.068543], [2.927365, 2.207083, 5.683135], [2.913482, 5.647021, 15.911245], [2.921465, 8.270416, 17.047725], [1.466043, 6.078938, 18.385789], [1.469812, 8.711199, 19.567465], [4.385775, 6.20153, 0.658484], [4.386878, 8.826477, 1.846072], [2.92885, 6.629038, 3.169911], [2.922872, 9.25769, 4.313223], [1.466759, 7.839363, 14.530123], [2.921083, 5.629459, 13.167565], [2.974995, 8.281381, 12.027493], [1.472446, 6.14388, 10.694988], [4.407969, 8.771897, 9.574843], [2.930614, 6.609362, 8.204987], [2.928111, 9.236487, 7.064612], [4.379805, 7.043372, 5.682029], [4.371852, 0.800045, 15.899773], [4.378488, 3.436478, 17.042938], [2.925542, 1.243805, 18.373529], [2.928449, 3.87012, 19.563027], [5.841981, 1.365467, 0.657256], [5.845116, 3.99004, 1.843202], [4.384443, 1.794433, 3.169376], [4.390049, 4.421016, 4.319327], [2.926024, 3.002844, 14.540907], [4.417544, 0.770423, 13.137598], [4.40097, 3.456094, 12.049172], [2.91973, 1.32289, 10.673493], [5.846681, 3.939348, 9.549443], [4.389726, 1.767851, 8.197961], [4.376624, 4.400029, 7.069128], [5.841929, 2.21023, 5.685508], [5.832167, 5.646634, 15.897023], [5.839713, 8.274819, 17.045642], [4.382264, 6.082828, 18.370432], [4.384225, 8.708182, 19.557778], [7.300452, 6.201451, 0.654108], [7.299141, 8.826229, 1.842529], [5.845789, 6.630721, 3.169015], [5.842884, 9.257394, 4.32085], [4.411195, 7.865702, 14.485116], [5.850506, 5.719969, 13.151181], [5.847486, 8.297983, 12.015402], [4.415472, 6.168025, 10.71178], [7.283021, 8.771867, 9.575303], [5.841559, 6.598837, 8.165604], [5.843922, 9.243922, 7.068304], [7.304802, 7.044042, 5.682692], [7.302289, 0.799934, 15.900437], [7.295562, 3.435754, 17.043612], [5.840595, 1.247574, 18.370493], [5.842049, 3.873747, 19.556259], [0.005151, 1.365754, 0.656928], [0.009759, 3.99027, 1.844417], [7.300413, 1.795059, 3.172532], [7.304821, 4.422681, 4.319951], [5.841709, 3.006565, 14.541069], [7.281812, 0.770921, 13.138485], [7.297854, 3.457742, 12.050827], [5.848472, 1.270984, 10.706735], [0.009674, 3.951383, 9.543739], [7.30255, 1.768345, 8.197211], [7.300325, 4.400621, 7.069224], [0.010289, 2.208432, 5.684432], [0.000187, 5.647242, 15.91218], [0.009454, 8.270338, 17.049321], [7.298435, 6.08228, 18.371564], [7.300025, 8.708587, 19.55745], [1.466193, 6.201894, 0.659566], [1.464447, 8.825431, 1.840886], [0.012038, 6.630736, 3.171106], [0.010604, 9.2595, 4.31646], [7.272028, 7.86535, 14.485332], [0.034644, 5.630293, 13.168417], [-0.029792, 8.282147, 12.028429], [7.277536, 6.16928, 10.713495], [1.471923, 8.774946, 9.544329], [0.004047, 6.608913, 8.20688], [0.01108, 9.235673, 7.067104], [1.467428, 7.043653, 5.689021]]}, "relaxed_by_dft_angstrom": {"symbols": ["Au", "Au", "Au", "Au", "Au", "Au", "Au", "Au", "Au", "Au", "Au", "Au", "Au", "Au", "Au", "Au", "Au", "Au", "Au", "Au", "Au", "Au", "Au", "Au", "Au", "Au", "Au", "Au", "Au", "Au", "Au", "Au", "Au", "Au", "Au", "Au", "Au", "Au", "Au", "Au", "Au", "Au", "Au", "Au", "Au", "Au", "Au", "Au", "Au", "Au", "Au", "Au", "Au", "Au", "Au", "Au", "Au", "Au", "Ti", "Au", "Au", "Au", "Au", "Au", "Au", "Au", "Au", "Au", "Au", "Au", "Au", "Au", "Au", "Au", "Au", "Au", "Au", "Au", "Au", "Au", "Au", "Au", "Au", "Au", "Au", "Au", "Au", "Au", "Au", "Au", "Au", "Au", "Au", "Au", "Au", "Au"], "cell": [[8.748961, 0.0, 0.0], [0.0, 9.672341, 0.0], [-1.45816, 0.322411, 20.203903]], "positions": [[1.464782, 0.807341, 15.901561], [1.46493, 3.434291, 17.05508], [0.004496, 1.242122, 18.373787], [0.004257, 3.866829, 19.562919], [2.923535, 1.362282, 0.655818], [2.923888, 3.985631, 1.849096], [1.46806, 1.794346, 3.173338], [1.47008, 4.430124, 4.323038], [0.016479, 3.020506, 14.536943], [1.476142, 0.807548, 13.151255], [1.473148, 3.452224, 12.032069], [0.026999, 1.31556, 10.679664], [2.931805, 3.939451, 9.543699], [1.469208, 1.7509, 8.177142], [1.467769, 4.401402, 7.072225], [2.928574, 2.200248, 5.683397], [2.91914, 5.654626, 15.913093], [2.923756, 8.271971, 17.054038], [1.463086, 6.074677, 18.38645], [1.466716, 8.707942, 19.56978], [4.38163, 6.198792, 0.658226], [4.387637, 8.826579, 1.846378], [2.925573, 6.636147, 3.168304], [2.928507, 9.260736, 4.312555], [1.468623, 7.855297, 14.538959], [2.916184, 5.642025, 13.166917], [2.971117, 8.289624, 12.021701], [1.471184, 6.138584, 10.690035], [4.411596, 8.756351, 9.574032], [2.934016, 6.598542, 8.202949], [2.931929, 9.228031, 7.06735], [4.385946, 7.04037, 5.679486], [4.372997, 0.813904, 15.903227], [4.380683, 3.43888, 17.050309], [2.925236, 1.242405, 18.37713], [2.925196, 3.867314, 19.567765], [5.844558, 1.361078, 0.654438], [5.842543, 3.98969, 1.841263], [4.386603, 1.796831, 3.166504], [4.386993, 4.426414, 4.317261], [2.924137, 3.021719, 14.537485], [4.418886, 0.773592, 13.139824], [4.400298, 3.461245, 12.045783], [2.918987, 1.313901, 10.677945], [5.844889, 3.931961, 9.546793], [4.385595, 1.761689, 8.201134], [4.377764, 4.389599, 7.067551], [5.843903, 2.212016, 5.682116], [5.836331, 5.64478, 15.892402], [5.836495, 8.271158, 17.038555], [4.380728, 6.07802, 18.371203], [4.384432, 8.699381, 19.559712], [7.301942, 6.192286, 0.653853], [7.301212, 8.823984, 1.838531], [5.845205, 6.633231, 3.163699], [5.848544, 9.259389, 4.319075], [4.412117, 7.885828, 14.482251], [5.851194, 5.738287, 13.149728], [5.846245, 8.30439, 12.016305], [4.414407, 6.162927, 10.714913], [7.286188, 8.759974, 9.580567], [5.843805, 6.590826, 8.157626], [5.843261, 9.246153, 7.073309], [7.303615, 7.040999, 5.680667], [7.302999, 0.812593, 15.902448], [7.298856, 3.439771, 17.041419], [5.840324, 1.242729, 18.372734], [5.842733, 3.869729, 19.557862], [0.007791, 1.36112, 0.65627], [0.012008, 3.987407, 1.846787], [7.300524, 1.800441, 3.166152], [7.302086, 4.425443, 4.31956], [5.842046, 3.010904, 14.53359], [7.279561, 0.776428, 13.137267], [7.290973, 3.461104, 12.047941], [5.844442, 1.266295, 10.707261], [0.006168, 3.939333, 9.54707], [7.301207, 1.75947, 8.203909], [7.306937, 4.388127, 7.067808], [0.012162, 2.202169, 5.684005], [0.005822, 5.656491, 15.908501], [0.006407, 8.272153, 17.052629], [7.297688, 6.079092, 18.368398], [7.296068, 8.700318, 19.552838], [1.466195, 6.197812, 0.658992], [1.464885, 8.826177, 1.837954], [0.011033, 6.633881, 3.168676], [0.008787, 9.261172, 4.313555], [7.267125, 7.890974, 14.488619], [0.032391, 5.641385, 13.163195], [-0.026565, 8.289043, 12.03284], [7.276297, 6.166915, 10.711219], [1.470857, 8.765556, 9.54269], [0.005515, 6.596552, 8.202168], [0.0073, 9.228756, 7.069293], [1.46988, 7.051314, 5.69219]]}}, {"cell": "Σ11(113) tilt boundary with one Ti", "site": "in place of one Au, 0.0 Å from site 4, with like sites only 2.86 Å apart, 12 neighbours at 2.83–2.92 Å and the next at 4.08, +0.8 µB", "energy_from_the_grain_eV": -0.049, "dft_version": "0.2.0", "k_mesh": [4, 4, 2], "energy_eV": -1253037.0400060543, "stress_GPa": [[1.6817, 0.0309, -0.0312], [0.0309, 1.1651, -0.053], [-0.0312, -0.053, 0.2697]], "total_site_moment_bohr_magnetons": 0.89, "start_made_by": "relaxation in the learned potential PET-OMat", "start_angstrom": {"symbols": ["Au", "Au", "Au", "Au", "Au", "Au", "Au", "Au", "Au", "Au", "Au", "Au", "Ti", "Au", "Au", "Au", "Au", "Au", "Au", "Au", "Au", "Au", "Au", "Au", "Au", "Au", "Au", "Au", "Au", "Au", "Au", "Au", "Au", "Au", "Au", "Au", "Au", "Au", "Au", "Au", "Au", "Au", "Au", "Au", "Au", "Au", "Au", "Au", "Au", "Au", "Au", "Au", "Au", "Au", "Au", "Au", "Au", "Au", "Au", "Au", "Au", "Au", "Au", "Au", "Au", "Au", "Au", "Au", "Au", "Au", "Au", "Au", "Au", "Au", "Au", "Au", "Au", "Au", "Au", "Au", "Au", "Au", "Au", "Au", "Au", "Au", "Au", "Au", "Au", "Au", "Au", "Au", "Au", "Au", "Au", "Au"], "cell": [[8.748961, 0.0, 0.0], [0.0, 9.672341, 0.0], [-1.45816, 0.322411, 20.203903]], "positions": [[1.463122, 0.806571, 15.898878], [1.463261, 3.435107, 17.050991], [0.011818, 1.242842, 18.379338], [0.007435, 3.869542, 19.565984], [2.92374, 1.365571, 0.660315], [2.926537, 3.992173, 1.84424], [1.462355, 1.80152, 3.169425], [1.466319, 4.435347, 4.321234], [0.011598, 3.026226, 14.53543], [1.474943, 0.831451, 13.152516], [1.497779, 3.467579, 11.979858], [-0.000133, 1.267588, 10.693262], [2.929608, 3.929101, 9.516837], [1.498535, 1.79758, 8.21504], [1.480268, 4.40534, 7.099409], [2.923903, 2.220087, 5.655655], [2.916863, 5.645722, 15.910024], [2.925883, 8.274752, 17.049918], [1.466253, 6.076805, 18.379472], [1.469764, 8.70546, 19.561776], [4.38369, 6.19859, 0.662776], [4.381126, 8.82604, 1.845184], [2.927036, 6.636059, 3.172605], [2.922309, 9.263948, 4.321252], [1.468104, 7.856798, 14.53538], [2.935871, 5.662645, 13.17475], [2.931332, 8.293633, 12.028011], [1.497292, 6.083076, 10.656352], [4.38139, 8.761787, 9.546499], [2.928338, 6.568003, 8.208301], [2.929561, 9.24858, 7.070619], [4.381444, 7.055352, 5.69111], [4.385304, 0.805842, 15.899673], [4.378699, 3.434109, 17.045214], [2.925019, 1.243242, 18.373724], [2.926352, 3.868332, 19.562619], [5.837792, 1.36321, 0.660701], [5.845239, 3.989898, 1.846777], [4.384498, 1.801806, 3.169134], [4.390743, 4.435786, 4.323491], [2.923608, 3.016936, 14.530828], [4.387329, 0.832498, 13.152583], [4.364927, 3.468283, 11.977953], [2.931039, 1.353845, 10.669168], [5.80326, 3.910114, 9.534253], [4.359701, 1.79757, 8.216588], [4.372634, 4.40606, 7.10071], [5.832111, 2.211758, 5.694957], [5.834266, 5.63937, 15.897099], [5.839517, 8.265421, 17.053654], [4.382297, 6.078774, 18.378854], [4.384802, 8.704764, 19.56487], [7.300342, 6.198292, 0.662343], [7.298908, 8.824452, 1.847481], [5.844371, 6.633154, 3.174952], [5.838896, 9.263195, 4.31985], [4.386538, 7.857763, 14.535361], [5.847992, 5.652049, 13.145727], [5.846648, 8.287276, 12.035896], [4.366241, 6.084359, 10.655706], [7.304873, 8.749746, 9.538772], [5.858608, 6.623494, 8.177588], [5.841469, 9.257314, 7.065195], [7.301602, 7.035411, 5.673873], [7.297975, 0.799271, 15.914763], [7.296104, 3.431388, 17.055386], [5.83978, 1.241305, 18.381146], [5.838964, 3.869128, 19.558474], [0.007323, 1.363019, 0.661346], [0.005094, 3.989762, 1.845764], [7.297943, 1.793278, 3.173617], [7.302438, 4.412171, 4.328903], [5.837525, 3.0266, 14.532824], [7.305895, 0.831753, 13.175724], [7.305994, 3.456886, 12.022283], [5.863651, 1.267727, 10.69409], [0.055875, 3.90918, 9.533634], [7.303363, 1.765646, 8.195042], [7.300339, 4.403057, 7.077949], [0.015288, 2.212785, 5.694929], [-7.7e-05, 5.63996, 15.897657], [0.011484, 8.266166, 17.053559], [7.29846, 6.077326, 18.373804], [7.300877, 8.704616, 19.563712], [1.466443, 6.199217, 0.659809], [1.467308, 8.826126, 1.844997], [0.010949, 6.633111, 3.173932], [0.006107, 9.262483, 4.320548], [7.301754, 7.853184, 14.537325], [0.023027, 5.651575, 13.146821], [0.016432, 8.286733, 12.035357], [7.307103, 6.1109, 10.674], [1.480632, 8.760911, 9.546457], [-0.000343, 6.623355, 8.177336], [0.017437, 9.25744, 7.065911], [1.472167, 7.054545, 5.690906]]}, "relaxed_by_dft_angstrom": {"symbols": ["Au", "Au", "Au", "Au", "Au", "Au", "Au", "Au", "Au", "Au", "Au", "Au", "Ti", "Au", "Au", "Au", "Au", "Au", "Au", "Au", "Au", "Au", "Au", "Au", "Au", "Au", "Au", "Au", "Au", "Au", "Au", "Au", "Au", "Au", "Au", "Au", "Au", "Au", "Au", "Au", "Au", "Au", "Au", "Au", "Au", "Au", "Au", "Au", "Au", "Au", "Au", "Au", "Au", "Au", "Au", "Au", "Au", "Au", "Au", "Au", "Au", "Au", "Au", "Au", "Au", "Au", "Au", "Au", "Au", "Au", "Au", "Au", "Au", "Au", "Au", "Au", "Au", "Au", "Au", "Au", "Au", "Au", "Au", "Au", "Au", "Au", "Au", "Au", "Au", "Au", "Au", "Au", "Au", "Au", "Au", "Au"], "cell": [[8.748961, 0.0, 0.0], [0.0, 9.672341, 0.0], [-1.45816, 0.322411, 20.203903]], "positions": [[1.460542, 0.808984, 15.897585], [1.466236, 3.436456, 17.051248], [0.007084, 1.243794, 18.375208], [0.008649, 3.869222, 19.568195], [2.923956, 1.362774, 0.655581], [2.927797, 3.990575, 1.845965], [1.464745, 1.800448, 3.166358], [1.468963, 4.433127, 4.319672], [0.013988, 3.037252, 14.532813], [1.475805, 0.847353, 13.146092], [1.493974, 3.484876, 11.969466], [0.001358, 1.284169, 10.68648], [2.929882, 3.935808, 9.49937], [1.493138, 1.781653, 8.212475], [1.485148, 4.385053, 7.089751], [2.927832, 2.192534, 5.651855], [2.925197, 5.649369, 15.918248], [2.925918, 8.279082, 17.053027], [1.464927, 6.078567, 18.379453], [1.465366, 8.706537, 19.560979], [4.382297, 6.201866, 0.658516], [4.382296, 8.827878, 1.844685], [2.925907, 6.636399, 3.164463], [2.927531, 9.257977, 4.323648], [1.469881, 7.867411, 14.53951], [2.931737, 5.667549, 13.188878], [2.9281, 8.302987, 12.031419], [1.498105, 6.090695, 10.672505], [4.378592, 8.754435, 9.552256], [2.928234, 6.555706, 8.214799], [2.927416, 9.224418, 7.0795], [4.38239, 7.033932, 5.690674], [4.385835, 0.810408, 15.898681], [4.379576, 3.438846, 17.046888], [2.924538, 1.243317, 18.374242], [2.924919, 3.867773, 19.563983], [5.842997, 1.363421, 0.659315], [5.842105, 3.988376, 1.845689], [4.38719, 1.798896, 3.166192], [4.384858, 4.432355, 4.324668], [2.923642, 3.018406, 14.529541], [4.38559, 0.844157, 13.148262], [4.361127, 3.484514, 11.979105], [2.930429, 1.35244, 10.664299], [5.806647, 3.921155, 9.533579], [4.361617, 1.782909, 8.211297], [4.378218, 4.385659, 7.096974], [5.841981, 2.195841, 5.692213], [5.838482, 5.644704, 15.902286], [5.839045, 8.269296, 17.052363], [4.383361, 6.082486, 18.385919], [4.384808, 8.708055, 19.568528], [7.302064, 6.194527, 0.665822], [7.298535, 8.821589, 1.853376], [5.841756, 6.632024, 3.172938], [5.838189, 9.25851, 4.324581], [4.384528, 7.867421, 14.534144], [5.845185, 5.663817, 13.154069], [5.847744, 8.304874, 12.037458], [4.363258, 6.092128, 10.672692], [7.303358, 8.754789, 9.542083], [5.856299, 6.605261, 8.185422], [5.838935, 9.233128, 7.072431], [7.302099, 7.025751, 5.675475], [7.296229, 0.808364, 15.908219], [7.298862, 3.436271, 17.060644], [5.836979, 1.244303, 18.375288], [5.837852, 3.868238, 19.559899], [0.006934, 1.359013, 0.657629], [0.007176, 3.983969, 1.841377], [7.301162, 1.788626, 3.171117], [7.302801, 4.410449, 4.319513], [5.839671, 3.034621, 14.533594], [7.305745, 0.85106, 13.166027], [7.306175, 3.474071, 12.01805], [5.856085, 1.283908, 10.68685], [0.051841, 3.920957, 9.522278], [7.301217, 1.753909, 8.191396], [7.302725, 4.384989, 7.069028], [0.016287, 2.196189, 5.691776], [0.004598, 5.644824, 15.903004], [0.007771, 8.271573, 17.055514], [7.296714, 6.079541, 18.376824], [7.29549, 8.706872, 19.567706], [1.465734, 6.200698, 0.655606], [1.469171, 8.826787, 1.846003], [0.010694, 6.631892, 3.17309], [0.014893, 9.258308, 4.323092], [7.302982, 7.866099, 14.537236], [0.019471, 5.66715, 13.15301], [0.013276, 8.306588, 12.034664], [7.305535, 6.122074, 10.680137], [1.478546, 8.753907, 9.549652], [0.002283, 6.604831, 8.183445], [0.013972, 9.233814, 7.070018], [1.475501, 7.035989, 5.68916]]}}, {"cell": "Σ11(113) tilt boundary with one Ti", "site": "in place of one Au, 0.0 Å from site 1, with like sites only 2.75 Å apart, 11 neighbours at 2.67–2.93 Å and the next at 4.00, +0.8 µB", "energy_from_the_grain_eV": 0.035, "dft_version": "0.2.0", "k_mesh": [4, 4, 2], "energy_eV": -1253036.9567252712, "stress_GPa": [[1.6623, 0.0127, -0.0262], [0.0127, 1.16, -0.0851], [-0.0262, -0.0851, 0.1666]], "total_site_moment_bohr_magnetons": 0.93, "start_made_by": "relaxation in the learned potential PET-OMat", "start_angstrom": {"symbols": ["Au", "Au", "Au", "Au", "Au", "Au", "Au", "Au", "Au", "Au", "Au", "Au", "Au", "Au", "Au", "Au", "Au", "Au", "Au", "Au", "Au", "Au", "Au", "Au", "Au", "Au", "Au", "Au", "Au", "Au", "Au", "Au", "Au", "Au", "Au", "Au", "Au", "Au", "Au", "Au", "Au", "Au", "Au", "Au", "Au", "Au", "Au", "Au", "Au", "Au", "Au", "Au", "Au", "Au", "Au", "Au", "Au", "Au", "Au", "Au", "Au", "Au", "Au", "Au", "Au", "Au", "Au", "Au", "Au", "Au", "Au", "Ti", "Au", "Au", "Au", "Au", "Au", "Au", "Au", "Au", "Au", "Au", "Au", "Au", "Au", "Au", "Au", "Au", "Au", "Au", "Au", "Au", "Au", "Au", "Au", "Au"], "cell": [[8.748961, 0.0, 0.0], [0.0, 9.672341, 0.0], [-1.45816, 0.322411, 20.203903]], "positions": [[1.460238, 0.801745, 15.910073], [1.460027, 3.423233, 17.050381], [0.007189, 1.220994, 18.38332], [0.005608, 3.84281, 19.567321], [2.923975, 1.336877, 0.652491], [2.92679, 3.953111, 1.862378], [1.489174, 1.758142, 3.165233], [1.410733, 4.414513, 4.341148], [0.004504, 3.029697, 14.53809], [1.468772, 0.843347, 13.163488], [1.477421, 3.482404, 12.040436], [0.016632, 1.319463, 10.680008], [2.929424, 3.952756, 9.548801], [1.470218, 1.789803, 8.18364], [1.478748, 4.432565, 7.083791], [2.928264, 2.239504, 5.678237], [2.91299, 5.637517, 15.902344], [2.920395, 8.257691, 17.05418], [1.465315, 6.05332, 18.38613], [1.467587, 8.669052, 19.567169], [4.383127, 6.153785, 0.675324], [4.384989, 8.782906, 1.841474], [2.930219, 6.583298, 3.187704], [2.930577, 9.236415, 4.30503], [1.465564, 7.865534, 14.540009], [2.93595, 5.68498, 13.153244], [2.929841, 8.32326, 12.029844], [1.468952, 6.158079, 10.681316], [4.390468, 8.792258, 9.527597], [2.927545, 6.64319, 8.198822], [2.926007, 9.281553, 7.051304], [4.378575, 7.078448, 5.693122], [4.376417, 0.802651, 15.909876], [4.37964, 3.425483, 17.058312], [2.923251, 1.220987, 18.38452], [2.927551, 3.842181, 19.567527], [5.841632, 1.331811, 0.664162], [5.862634, 3.960736, 1.889479], [4.368804, 1.756574, 3.164582], [4.45603, 4.413205, 4.33992], [2.926592, 3.025773, 14.549103], [4.393948, 0.842996, 13.162382], [4.38735, 3.482967, 12.036365], [2.931063, 1.314051, 10.689676], [5.854915, 3.951035, 9.53238], [4.388533, 1.790619, 8.183202], [4.371943, 4.434288, 7.083195], [5.862544, 2.269053, 5.642826], [5.830609, 5.640899, 15.906977], [5.837495, 8.261093, 17.056268], [4.375955, 6.057674, 18.378988], [4.380622, 8.676172, 19.566649], [7.299252, 6.166493, 0.636768], [7.301708, 8.789217, 1.844557], [5.868796, 6.572766, 3.191287], [5.859069, 9.249894, 4.303383], [4.381954, 7.865421, 14.540537], [5.851635, 5.680705, 13.15779], [5.847393, 8.320747, 12.028847], [4.39391, 6.15847, 10.679906], [7.303253, 8.794218, 9.524181], [5.854514, 6.618083, 8.187056], [5.848668, 9.268873, 7.049624], [7.301577, 6.973809, 5.654404], [7.293319, 0.8034, 15.90592], [7.292718, 3.423446, 17.054623], [5.840379, 1.218311, 18.382068], [5.841978, 3.837021, 19.569896], [0.007654, 1.331432, 0.664278], [-0.008842, 3.960714, 1.890246], [7.30313, 1.829882, 3.178399], [7.30882, 4.419105, 4.277231], [5.839323, 3.031499, 14.538504], [7.304749, 0.845828, 13.156012], [7.30646, 3.485412, 12.028682], [5.845891, 1.31934, 10.67904], [0.006038, 3.950791, 9.533789], [7.304095, 1.803403, 8.181641], [7.299058, 4.422614, 6.961901], [-0.006839, 2.26824, 5.643073], [-0.001715, 5.638239, 15.908314], [0.004758, 8.259144, 17.053621], [7.30119, 6.057038, 18.380429], [7.30396, 8.676532, 19.566573], [1.466814, 6.154356, 0.675596], [1.46957, 8.783132, 1.841699], [-0.009025, 6.573204, 3.190466], [0.003839, 9.24981, 4.304482], [7.297549, 7.865789, 14.540058], [0.019914, 5.681462, 13.159937], [0.011882, 8.32131, 12.029746], [7.306717, 6.159375, 10.681514], [1.467067, 8.791858, 9.528562], [0.001625, 6.617028, 8.187169], [0.003397, 9.268158, 7.051001], [1.475739, 7.07753, 5.6934]]}, "relaxed_by_dft_angstrom": {"symbols": ["Au", "Au", "Au", "Au", "Au", "Au", "Au", "Au", "Au", "Au", "Au", "Au", "Au", "Au", "Au", "Au", "Au", "Au", "Au", "Au", "Au", "Au", "Au", "Au", "Au", "Au", "Au", "Au", "Au", "Au", "Au", "Au", "Au", "Au", "Au", "Au", "Au", "Au", "Au", "Au", "Au", "Au", "Au", "Au", "Au", "Au", "Au", "Au", "Au", "Au", "Au", "Au", "Au", "Au", "Au", "Au", "Au", "Au", "Au", "Au", "Au", "Au", "Au", "Au", "Au", "Au", "Au", "Au", "Au", "Au", "Au", "Ti", "Au", "Au", "Au", "Au", "Au", "Au", "Au", "Au", "Au", "Au", "Au", "Au", "Au", "Au", "Au", "Au", "Au", "Au", "Au", "Au", "Au", "Au", "Au", "Au"], "cell": [[8.748961, 0.0, 0.0], [0.0, 9.672341, 0.0], [-1.45816, 0.322411, 20.203903]], "positions": [[1.463285, 0.795813, 15.908094], [1.462028, 3.420831, 17.041395], [0.007588, 1.226096, 18.382935], [0.002606, 3.855081, 19.562657], [2.925277, 1.358394, 0.651451], [2.926039, 3.968274, 1.843456], [1.481275, 1.765238, 3.166458], [1.423432, 4.399586, 4.322146], [0.008049, 3.031566, 14.535706], [1.469074, 0.848051, 13.160529], [1.477371, 3.490696, 12.037277], [0.016034, 1.323392, 10.687772], [2.92977, 3.955531, 9.534119], [1.469429, 1.779181, 8.185424], [1.477636, 4.418819, 7.065258], [2.929075, 2.206144, 5.679718], [2.918071, 5.637475, 15.899632], [2.921422, 8.254539, 17.060071], [1.464922, 6.056344, 18.380613], [1.466163, 8.684272, 19.571511], [4.383792, 6.174069, 0.665687], [4.386246, 8.802991, 1.842621], [2.928146, 6.595718, 3.173488], [2.929299, 9.232735, 4.302981], [1.46767, 7.867597, 14.537842], [2.93329, 5.692109, 13.152772], [2.928901, 8.328355, 12.025795], [1.467735, 6.161698, 10.679326], [4.389735, 8.79085, 9.528298], [2.929594, 6.626891, 8.193576], [2.927538, 9.257678, 7.049061], [4.382372, 7.052759, 5.685734], [4.378249, 0.797438, 15.909718], [4.379863, 3.421791, 17.057813], [2.921681, 1.22651, 18.381863], [2.928645, 3.853596, 19.560718], [5.842194, 1.347177, 0.667258], [5.869028, 3.980636, 1.876403], [4.375787, 1.763494, 3.16626], [4.434396, 4.394918, 4.314524], [2.928182, 3.027256, 14.543582], [4.393156, 0.84411, 13.159768], [4.385239, 3.486569, 12.035805], [2.929297, 1.323438, 10.686437], [5.845914, 3.950993, 9.531279], [4.386263, 1.780004, 8.184509], [4.376184, 4.419148, 7.058717], [5.863192, 2.239513, 5.658995], [5.834641, 5.633007, 15.906936], [5.837537, 8.256654, 17.057512], [4.378913, 6.060481, 18.378886], [4.378699, 8.688567, 19.570617], [7.299404, 6.182577, 0.635614], [7.303025, 8.802161, 1.845746], [5.870661, 6.573236, 3.191122], [5.858449, 9.239242, 4.307915], [4.384638, 7.87026, 14.540764], [5.846649, 5.683906, 13.158166], [5.848277, 8.322691, 12.02823], [4.390027, 6.160412, 10.681779], [7.302237, 8.796015, 9.531751], [5.852324, 6.609301, 8.195525], [5.851498, 9.252831, 7.054221], [7.30341, 6.969198, 5.674483], [7.297491, 0.795527, 15.909468], [7.298561, 3.42058, 17.055647], [5.839287, 1.217873, 18.382241], [5.841823, 3.838898, 19.566087], [0.009525, 1.34811, 0.668025], [-0.013507, 3.981475, 1.883664], [7.301784, 1.829613, 3.184998], [7.29935, 4.405813, 4.322871], [5.841958, 3.028304, 14.545552], [7.303091, 0.850538, 13.158579], [7.30183, 3.489704, 12.034026], [5.843092, 1.324119, 10.68473], [0.011199, 3.948462, 9.538302], [7.303351, 1.796195, 8.1936], [7.306454, 4.417821, 6.991374], [-0.003255, 2.238807, 5.658121], [0.002799, 5.638597, 15.905746], [0.008242, 8.256919, 17.058369], [7.296687, 6.06173, 18.37856], [7.302139, 8.687404, 19.566988], [1.467379, 6.175864, 0.665641], [1.466687, 8.802617, 1.844663], [-0.014894, 6.573155, 3.192882], [0.000604, 9.241068, 4.308663], [7.299472, 7.866254, 14.539928], [0.016872, 5.685471, 13.159544], [0.010535, 8.324869, 12.028221], [7.3045, 6.153021, 10.68525], [1.469453, 8.792031, 9.528225], [0.003508, 6.611045, 8.196108], [0.002895, 9.252199, 7.055694], [1.476857, 7.055609, 5.687967]]}}, {"cell": "clean Σ5(100) twist boundary", "k_mesh": [4, 4, 2], "energy_eV": -1316346.947718376, "stress_GPa": [[1.8846, -0.038, -0.0541], [-0.038, 1.7833, 0.018], [-0.0541, 0.018, 0.1908]], "total_site_moment_bohr_magnetons": 0.0, "start_made_by": "relaxation in the learned potential PET-OMat", "start_angstrom": {"symbols": ["Au", "Au", "Au", "Au", "Au", "Au", "Au", "Au", "Au", "Au", "Au", "Au", "Au", "Au", "Au", "Au", "Au", "Au", "Au", "Au", "Au", "Au", "Au", "Au", "Au", "Au", "Au", "Au", "Au", "Au", "Au", "Au", "Au", "Au", "Au", "Au", "Au", "Au", "Au", "Au", "Au", "Au", "Au", "Au", "Au", "Au", "Au", "Au", "Au", "Au", "Au", "Au", "Au", "Au", "Au", "Au", "Au", "Au", "Au", "Au", "Au", "Au", "Au", "Au", "Au", "Au", "Au", "Au", "Au", "Au", "Au", "Au", "Au", "Au", "Au", "Au", "Au", "Au", "Au", "Au", "Au", "Au", "Au", "Au", "Au", "Au", "Au", "Au", "Au", "Au", "Au", "Au", "Au", "Au", "Au", "Au", "Au", "Au", "Au", "Au"], "cell": [[8.748961, -2.91632, 0.0], [2.91632, 8.748961, 0.0], [1.749792, -0.583264, 21.268301]], "positions": [[10.52832, 2.248546, 17.20622], [4.685574, 2.324675, 16.860195], [4.673985, 5.31329, 17.206249], [7.675675, 2.337467, 17.205697], [10.43812, -0.601266, 17.205359], [11.928068, 3.802462, 19.191777], [6.127068, 3.735578, 19.197805], [9.05504, 0.870618, 19.289798], [3.24663, 0.924336, 19.188972], [3.276237, 3.7679, 19.193999], [0.018773, 0.001207, 0.010574], [10.527249, -0.582976, 21.277035], [10.520151, 2.338549, 21.267928], [2.93247, 2.913242, 0.02152], [2.925372, 5.834768, 0.012413], [1.524553, 1.449329, 2.097671], [10.176384, 1.483891, 2.09545], [10.205991, 4.327455, 2.100476], [4.397581, 4.381173, 1.99965], [7.325553, 1.516214, 2.091643], [2.9243, 3.003246, 4.083229], [3.014501, 5.853057, 4.08409], [5.776946, 2.914324, 4.083752], [8.778636, -0.061499, 4.0832], [8.767047, 2.927117, 4.429254], [2.695462, 1.97962, 14.71824], [10.855504, 3.252784, 14.71735], [4.333188, 4.31359, 14.71738], [6.668658, 2.67314, 14.717902], [9.053063, 0.868845, 15.063404], [4.685056, 2.32728, 12.633801], [4.145741, 6.396571, 12.731822], [9.364015, -1.114792, 12.734627], [8.74641, 2.862464, 12.725794], [11.046468, 1.177823, 12.729601], [9.642631, -3.206745, 10.644724], [9.058894, 0.871101, 10.633778], [2.635133, 2.047729, 10.646564], [10.817488, 3.204062, 10.642885], [4.393726, 4.380691, 10.655671], [8.767564, 2.924512, 8.655648], [2.406153, 4.073968, 8.559848], [4.706211, 2.389328, 8.563655], [4.088606, 6.366584, 8.554822], [9.30688, -1.14478, 8.557627], [10.757159, 3.272172, 6.571209], [4.399557, 4.382946, 6.226045], [6.783963, 2.578652, 6.571547], [9.119432, 0.938202, 6.572069], [2.597117, 1.999008, 6.572098], [4.695679, -0.667775, 17.20622], [10.518215, 5.240995, 16.860195], [7.590305, -0.519351, 17.206249], [1.843034, -0.578853, 17.205697], [7.521799, 5.231375, 17.205359], [6.095427, 0.886142, 19.191777], [9.043388, -2.097063, 19.197805], [6.138719, 6.703259, 19.289798], [9.079271, 3.840657, 19.188972], [9.108878, 6.684221, 19.193999], [5.851414, 2.917528, 0.010574], [7.610928, 5.249665, 21.277035], [4.68751, -0.577771, 21.267928], [8.765111, 5.829563, 0.02152], [5.841692, 0.002127, 0.012413], [7.357194, 4.36565, 2.097671], [4.343743, -1.432429, 2.09545], [4.37335, 1.411135, 2.100476], [7.313901, -1.451468, 1.99965], [4.409232, 7.348855, 2.091643], [8.756941, 5.919566, 4.083229], [5.930821, 0.020416, 4.08409], [11.609587, 5.830644, 4.083752], [5.862316, 5.771142, 4.0832], [2.934406, 0.010796, 4.429254], [8.528103, 4.89594, 14.71824], [5.022863, 0.336463, 14.71735], [7.249509, -1.519051, 14.71738], [9.584978, -3.159501, 14.717902], [6.136743, 6.701486, 15.063404], [10.517697, 5.2436, 12.633801], [7.062061, 0.56393, 12.731822], [6.447695, 4.717849, 12.734627], [2.913769, -0.053857, 12.725794], [5.213827, -1.738497, 12.729601], [6.72631, 2.625896, 10.644724], [6.142574, 6.703742, 10.633778], [8.467774, 4.96405, 10.646564], [4.984847, 0.287742, 10.642885], [7.310047, -1.45195, 10.655671], [2.934923, 0.008191, 8.655648], [5.322473, -1.758673, 8.559848], [10.538852, 5.305648, 8.563655], [7.004926, 0.533943, 8.554822], [6.39056, 4.687861, 8.557627], [4.924518, 0.355851, 6.571209], [7.315878, -1.449695, 6.226045], [3.867642, 8.411293, 6.571547], [6.203112, 6.770843, 6.572069], [8.429758, 4.915328, 6.572098]]}, "relaxed_by_dft_angstrom": {"symbols": ["Au", "Au", "Au", "Au", "Au", "Au", "Au", "Au", "Au", "Au", "Au", "Au", "Au", "Au", "Au", "Au", "Au", "Au", "Au", "Au", "Au", "Au", "Au", "Au", "Au", "Au", "Au", "Au", "Au", "Au", "Au", "Au", "Au", "Au", "Au", "Au", "Au", "Au", "Au", "Au", "Au", "Au", "Au", "Au", "Au", "Au", "Au", "Au", "Au", "Au", "Au", "Au", "Au", "Au", "Au", "Au", "Au", "Au", "Au", "Au", "Au", "Au", "Au", "Au", "Au", "Au", "Au", "Au", "Au", "Au", "Au", "Au", "Au", "Au", "Au", "Au", "Au", "Au", "Au", "Au", "Au", "Au", "Au", "Au", "Au", "Au", "Au", "Au", "Au", "Au", "Au", "Au", "Au", "Au", "Au", "Au", "Au", "Au", "Au", "Au"], "cell": [[8.748961, -2.91632, 0.0], [2.91632, 8.748961, 0.0], [1.749792, -0.583264, 21.268301]], "positions": [[10.526207, 2.264002, 17.208182], [4.684093, 2.327112, 16.847706], [4.674184, 5.304876, 17.207951], [7.659124, 2.337966, 17.210229], [10.451172, -0.59909, 17.207412], [11.932421, 3.810074, 19.191038], [6.125629, 3.748337, 19.205041], [9.05925, 0.8701, 19.289341], [3.245659, 0.915497, 19.188831], [3.271506, 3.769402, 19.191925], [0.018774, 0.001207, 0.010574], [10.532606, -0.584734, 21.27878], [10.524332, 2.340078, 21.271041], [2.928289, 2.911713, 0.018408], [2.920015, 5.836526, 0.010669], [1.5202, 1.441717, 2.098411], [10.181115, 1.48239, 2.097524], [10.206961, 4.336295, 2.100617], [4.393371, 4.381691, 2.000107], [7.326992, 1.503454, 2.084407], [2.926414, 2.98779, 4.081267], [3.001449, 5.850881, 4.082037], [5.793497, 2.913825, 4.07922], [8.778437, -0.053084, 4.081498], [8.768527, 2.92468, 4.441743], [2.686326, 1.989192, 14.716188], [10.850295, 3.246172, 14.715649], [4.344153, 4.324686, 14.715418], [6.682198, 2.663608, 14.71337], [9.05571, 0.869907, 15.075893], [4.681378, 2.329391, 12.634258], [4.146825, 6.405272, 12.732562], [9.359488, -1.122446, 12.734768], [8.755216, 2.871808, 12.718558], [11.051153, 1.176186, 12.731675], [9.642631, -3.206745, 10.644724], [9.061322, 0.867369, 10.63689], [2.629792, 2.049537, 10.64482], [10.822828, 3.202255, 10.644629], [4.391299, 4.384423, 10.652558], [8.771243, 2.922401, 8.655191], [2.401467, 4.075605, 8.557774], [4.697404, 2.379983, 8.570891], [4.093133, 6.374237, 8.554681], [9.305796, -1.153481, 8.556887], [10.766295, 3.262599, 6.573261], [4.396911, 4.381885, 6.213555], [6.770423, 2.588183, 6.576078], [9.108468, 0.927105, 6.574031], [2.602325, 2.005619, 6.5738], [4.693566, -0.652319, 17.208182], [10.516734, 5.243432, 16.847706], [7.590505, -0.527765, 17.207951], [1.826484, -0.578354, 17.210229], [7.534852, 5.233551, 17.207412], [6.09978, 0.893754, 19.191038], [9.041949, -2.084303, 19.205041], [6.142929, 6.702741, 19.289341], [9.0783, 3.831817, 19.188831], [9.104147, 6.685722, 19.191925], [5.851414, 2.917528, 0.010574], [7.616285, 5.247906, 21.27878], [4.691691, -0.576242, 21.271041], [8.760929, 5.828033, 0.018408], [5.836336, 0.003885, 0.010669], [7.352841, 4.358038, 2.098411], [4.348474, -1.433931, 2.097524], [4.374321, 1.419974, 2.100617], [7.309692, -1.450949, 2.000107], [4.410671, 7.336095, 2.084407], [8.759055, 5.90411, 4.081267], [5.917769, 0.018241, 4.082037], [11.626137, 5.830146, 4.07922], [5.862116, 5.779556, 4.081498], [2.935887, 0.008359, 4.441743], [8.518966, 4.905513, 14.716188], [5.017655, 0.329852, 14.715649], [7.260473, -1.507954, 14.715418], [9.598518, -3.169032, 14.71337], [6.139389, 6.702547, 15.075893], [10.514018, 5.245711, 12.634258], [7.063145, 0.572632, 12.732562], [6.443167, 4.710195, 12.734768], [2.922576, -0.044512, 12.718558], [5.218513, -1.740134, 12.731675], [6.72631, 2.625896, 10.644724], [6.145001, 6.700009, 10.63689], [8.462433, 4.965857, 10.64482], [4.990188, 0.285934, 10.644629], [7.307619, -1.448218, 10.652558], [2.938603, 0.00608, 8.655191], [5.317788, -1.757035, 8.557774], [10.530045, 5.296304, 8.570891], [7.009453, 0.541597, 8.554681], [6.389475, 4.67916, 8.556887], [4.933654, 0.346279, 6.573261], [7.313232, -1.450756, 6.213555], [3.854103, 8.420824, 6.576078], [6.192147, 6.759746, 6.574031], [8.434966, 4.92194, 6.5738]]}}, {"cell": "Σ5(100) twist boundary with one Ti", "site": "in place of one Au, 0.1 Å from site 4, with like sites only 2.85 Å apart, 12 neighbours at 2.80–3.02 Å and the next at 4.11", "energy_from_the_grain_eV": -0.165, "dft_version": "0.2.0", "k_mesh": [4, 4, 2], "energy_eV": -1305688.9968848608, "stress_GPa": [[1.9732, -0.0377, -0.0685], [-0.0377, 1.9092, 0.1225], [-0.0685, 0.1225, 0.4121]], "total_site_moment_bohr_magnetons": -0.0, "start_made_by": "relaxation in the learned potential PET-OMat", "start_angstrom": {"symbols": ["Au", "Au", "Au", "Au", "Au", "Au", "Au", "Au", "Au", "Au", "Au", "Au", "Au", "Au", "Au", "Au", "Au", "Au", "Au", "Au", "Au", "Au", "Au", "Au", "Au", "Au", "Au", "Au", "Au", "Au", "Au", "Ti", "Au", "Au", "Au", "Au", "Au", "Au", "Au", "Au", "Au", "Au", "Au", "Au", "Au", "Au", "Au", "Au", "Au", "Au", "Au", "Au", "Au", "Au", "Au", "Au", "Au", "Au", "Au", "Au", "Au", "Au", "Au", "Au", "Au", "Au", "Au", "Au", "Au", "Au", "Au", "Au", "Au", "Au", "Au", "Au", "Au", "Au", "Au", "Au", "Au", "Au", "Au", "Au", "Au", "Au", "Au", "Au", "Au", "Au", "Au", "Au", "Au", "Au", "Au", "Au", "Au", "Au", "Au", "Au"], "cell": [[8.748961, -2.91632, 0.0], [2.91632, 8.748961, 0.0], [1.749792, -0.583264, 21.268301]], "positions": [[10.557823, 2.230781, 17.189448], [4.688321, 2.309369, 16.851208], [4.700505, 5.252423, 17.22267], [7.684804, 2.301091, 17.197823], [10.466106, -0.641825, 17.200265], [11.947246, 3.777021, 19.191341], [6.151741, 3.711994, 19.205891], [9.078304, 0.850404, 19.28657], [3.263224, 0.878319, 19.183168], [3.2842, 3.733897, 19.193754], [0.032619, -0.018506, 0.016332], [10.548134, -0.602628, 21.277169], [10.539325, 2.323429, 21.276013], [2.946364, 2.889159, 0.015574], [2.934951, 5.816873, 0.008867], [1.532633, 1.436487, 2.102047], [10.194847, 1.473092, 2.098952], [10.218518, 4.328829, 2.106429], [4.4029, 4.379169, 2.002342], [7.339988, 1.498947, 2.089521], [2.940485, 2.982672, 4.086872], [3.004194, 5.848472, 4.09124], [5.80295, 2.925404, 4.079352], [8.793608, -0.050028, 4.092205], [8.763688, 2.934735, 4.450233], [2.703314, 2.038, 14.697639], [10.824768, 3.273722, 14.690291], [4.315664, 4.418931, 14.674688], [6.65995, 2.722436, 14.730941], [9.054835, 0.858678, 15.076415], [4.695284, 2.333673, 12.643481], [4.097997, 6.458823, 12.745755], [9.352972, -1.070508, 12.75873], [8.706615, 2.896398, 12.719556], [11.063529, 1.24454, 12.72152], [9.642773, -3.202364, 10.690985], [9.057667, 0.896515, 10.646409], [2.628279, 2.068403, 10.672332], [10.854052, 3.239785, 10.672078], [4.374678, 4.439066, 10.711063], [8.765757, 2.94293, 8.666263], [2.390868, 4.092371, 8.579536], [4.685092, 2.396891, 8.587245], [4.077339, 6.380037, 8.526813], [9.307961, -1.134223, 8.577649], [10.747008, 3.28558, 6.574395], [4.390649, 4.388319, 6.221228], [6.748516, 2.592034, 6.589178], [9.095987, 0.94664, 6.585711], [2.60051, 2.025535, 6.589115], [4.705473, -0.697858, 17.192605], [10.513868, 5.226637, 16.84275], [7.612478, -0.564045, 17.218618], [1.826812, -0.615735, 17.20999], [7.543706, 5.197796, 17.198577], [6.11749, 0.862445, 19.187377], [9.061176, -2.113957, 19.209165], [6.159826, 6.675976, 19.286236], [9.102556, 3.803535, 19.180029], [9.116473, 6.657155, 19.192759], [5.87125, 2.905578, 0.013046], [7.63424, 5.231261, 21.279215], [4.70611, -0.595108, 21.272019], [8.777708, 5.811344, 0.021463], [5.853304, -0.012198, 0.01013], [7.367652, 4.358828, 2.106802], [4.362337, -1.436451, 2.103965], [4.389424, 1.415013, 2.099832], [7.321238, -1.451851, 2.006951], [4.422931, 7.328117, 2.088346], [8.770801, 5.912271, 4.093121], [5.92618, 0.030112, 4.093686], [11.635207, 5.829673, 4.079216], [5.869789, 5.788188, 4.090745], [2.937003, 0.0157, 4.454103], [8.491045, 4.948413, 14.691304], [5.011863, 0.353961, 14.726528], [7.249485, -1.497974, 14.719606], [9.605017, -3.181134, 14.695], [6.064989, 6.713297, 15.025033], [10.530476, 5.24019, 12.647704], [7.055796, 0.601925, 12.743193], [6.375612, 4.808579, 12.75198], [2.895293, -0.071674, 12.745333], [5.246596, -1.697583, 12.70941], [6.712299, 2.658689, 10.648626], [6.08597, 6.722, 10.67507], [8.448694, 4.986987, 10.660777], [4.980292, 0.306535, 10.643555], [7.314418, -1.43527, 10.658629], [2.924792, 0.020771, 8.672584], [5.300526, -1.745788, 8.576614], [10.520644, 5.314895, 8.579807], [7.003607, 0.550043, 8.564811], [6.375891, 4.695489, 8.581537], [4.926334, 0.341712, 6.584745], [7.3144, -1.439244, 6.220066], [3.842259, 8.454133, 6.588426], [6.172891, 6.772576, 6.588351], [8.406584, 4.936029, 6.584621]]}, "relaxed_by_dft_angstrom": {"symbols": ["Au", "Au", "Au", "Au", "Au", "Au", "Au", "Au", "Au", "Au", "Au", "Au", "Au", "Au", "Au", "Au", "Au", "Au", "Au", "Au", "Au", "Au", "Au", "Au", "Au", "Au", "Au", "Au", "Au", "Au", "Au", "Ti", "Au", "Au", "Au", "Au", "Au", "Au", "Au", "Au", "Au", "Au", "Au", "Au", "Au", "Au", "Au", "Au", "Au", "Au", "Au", "Au", "Au", "Au", "Au", "Au", "Au", "Au", "Au", "Au", "Au", "Au", "Au", "Au", "Au", "Au", "Au", "Au", "Au", "Au", "Au", "Au", "Au", "Au", "Au", "Au", "Au", "Au", "Au", "Au", "Au", "Au", "Au", "Au", "Au", "Au", "Au", "Au", "Au", "Au", "Au", "Au", "Au", "Au", "Au", "Au", "Au", "Au", "Au", "Au"], "cell": [[8.748961, -2.91632, 0.0], [2.91632, 8.748961, 0.0], [1.749792, -0.583264, 21.268301]], "positions": [[10.557823, 2.230781, 17.189448], [4.688321, 2.309369, 16.851208], [4.700505, 5.252423, 17.22267], [7.684804, 2.301091, 17.197823], [10.466106, -0.641825, 17.200265], [11.947246, 3.777021, 19.191341], [6.151741, 3.711994, 19.205891], [9.078304, 0.850404, 19.28657], [3.263224, 0.878319, 19.183168], [3.2842, 3.733897, 19.193754], [0.032619, -0.018506, 0.016332], [10.548134, -0.602628, 21.277169], [10.539325, 2.323429, 21.276013], [2.946364, 2.889159, 0.015574], [2.934951, 5.816873, 0.008867], [1.532633, 1.436487, 2.102047], [10.194847, 1.473092, 2.098952], [10.218518, 4.328829, 2.106429], [4.4029, 4.379169, 2.002342], [7.339988, 1.498947, 2.089521], [2.940485, 2.982672, 4.086872], [3.004194, 5.848472, 4.09124], [5.80295, 2.925404, 4.079352], [8.793608, -0.050028, 4.092205], [8.763688, 2.934735, 4.450233], [2.703314, 2.038, 14.697639], [10.824768, 3.273722, 14.690291], [4.315664, 4.418931, 14.674688], [6.65995, 2.722436, 14.730941], [9.054835, 0.858678, 15.076415], [4.695284, 2.333673, 12.643481], [4.097997, 6.458823, 12.745755], [9.352972, -1.070508, 12.75873], [8.706615, 2.896398, 12.719556], [11.063529, 1.24454, 12.72152], [9.642773, -3.202364, 10.690985], [9.057667, 0.896515, 10.646409], [2.628279, 2.068403, 10.672332], [10.854052, 3.239785, 10.672078], [4.374678, 4.439066, 10.711063], [8.765757, 2.94293, 8.666263], [2.390868, 4.092371, 8.579536], [4.685092, 2.396891, 8.587245], [4.077339, 6.380037, 8.526813], [9.307961, -1.134223, 8.577649], [10.747008, 3.28558, 6.574395], [4.390649, 4.388319, 6.221228], [6.748516, 2.592034, 6.589178], [9.095987, 0.94664, 6.585711], [2.60051, 2.025535, 6.589115], [4.705473, -0.697858, 17.192605], [10.513868, 5.226637, 16.84275], [7.612478, -0.564045, 17.218618], [1.826812, -0.615735, 17.20999], [7.543706, 5.197796, 17.198577], [6.11749, 0.862445, 19.187377], [9.061176, -2.113957, 19.209165], [6.159826, 6.675976, 19.286236], [9.102556, 3.803535, 19.180029], [9.116473, 6.657155, 19.192759], [5.87125, 2.905578, 0.013046], [7.63424, 5.231261, 21.279215], [4.70611, -0.595108, 21.272019], [8.777708, 5.811344, 0.021463], [5.853304, -0.012198, 0.01013], [7.367652, 4.358828, 2.106802], [4.362337, -1.436451, 2.103965], [4.389424, 1.415013, 2.099832], [7.321238, -1.451851, 2.006951], [4.422931, 7.328117, 2.088346], [8.770801, 5.912271, 4.093121], [5.92618, 0.030112, 4.093686], [11.635207, 5.829673, 4.079216], [5.869789, 5.788188, 4.090745], [2.937003, 0.0157, 4.454103], [8.491045, 4.948413, 14.691304], [5.011863, 0.353961, 14.726528], [7.249485, -1.497974, 14.719606], [9.605017, -3.181134, 14.695], [6.064989, 6.713297, 15.025033], [10.530476, 5.24019, 12.647704], [7.055796, 0.601925, 12.743193], [6.375612, 4.808579, 12.75198], [2.895293, -0.071674, 12.745333], [5.246596, -1.697583, 12.70941], [6.712299, 2.658689, 10.648626], [6.08597, 6.722, 10.67507], [8.448694, 4.986987, 10.660777], [4.980292, 0.306535, 10.643555], [7.314418, -1.43527, 10.658629], [2.924792, 0.020771, 8.672584], [5.300526, -1.745788, 8.576614], [10.520644, 5.314895, 8.579807], [7.003607, 0.550043, 8.564811], [6.375891, 4.695489, 8.581537], [4.926334, 0.341712, 6.584745], [7.3144, -1.439244, 6.220066], [3.842259, 8.454133, 6.588426], [6.172891, 6.772576, 6.588351], [8.406584, 4.936029, 6.584621]]}}, {"cell": "Σ5(100) twist boundary with one Ti", "site": "in place of one Au, 0.1 Å from site 5, 12 neighbours at 2.83–2.91 Å and the next at 4.14, +0.6 µB", "energy_from_the_grain_eV": -0.046, "dft_version": "0.2.0", "k_mesh": [4, 4, 2], "energy_eV": -1305688.8790359367, "stress_GPa": [[1.959, -0.0215, -0.0491], [-0.0215, 1.8826, -0.0101], [-0.0491, -0.0101, 0.3161]], "total_site_moment_bohr_magnetons": 0.7, "start_made_by": "relaxation in the learned potential PET-OMat", "start_angstrom": {"symbols": ["Au", "Au", "Au", "Au", "Au", "Au", "Au", "Au", "Au", "Au", "Au", "Au", "Au", "Au", "Au", "Au", "Au", "Au", "Au", "Au", "Au", "Au", "Au", "Au", "Au", "Au", "Au", "Au", "Au", "Au", "Au", "Au", "Au", "Au", "Au", "Au", "Au", "Au", "Au", "Au", "Au", "Au", "Au", "Au", "Au", "Au", "Au", "Au", "Au", "Au", "Au", "Au", "Au", "Au", "Au", "Au", "Au", "Au", "Au", "Au", "Au", "Au", "Au", "Au", "Au", "Au", "Au", "Au", "Au", "Au", "Au", "Au", "Au", "Au", "Au", "Au", "Au", "Au", "Au", "Au", "Ti", "Au", "Au", "Au", "Au", "Au", "Au", "Au", "Au", "Au", "Au", "Au", "Au", "Au", "Au", "Au", "Au", "Au", "Au", "Au"], "cell": [[8.748961, -2.91632, 0.0], [2.91632, 8.748961, 0.0], [1.749792, -0.583264, 21.268301]], "positions": [[10.538949, 2.252379, 17.205395], [4.683508, 2.326742, 16.829107], [4.686981, 5.291464, 17.210858], [7.661738, 2.332129, 17.205583], [10.464981, -0.607239, 17.209195], [11.944223, 3.798806, 19.189544], [6.136601, 3.73631, 19.209971], [9.069334, 0.865876, 19.296372], [3.25862, 0.908414, 19.190092], [3.285378, 3.75969, 19.195071], [0.026772, -0.006564, 0.016841], [10.541759, -0.592447, 21.278472], [10.534764, 2.334163, 21.276793], [2.937143, 2.902607, 0.029243], [2.930921, 5.826057, 0.012567], [1.524102, 1.433249, 2.104687], [10.18492, 1.473899, 2.103018], [10.215157, 4.329419, 2.101689], [4.402563, 4.373448, 2.008682], [7.332915, 1.49365, 2.089429], [2.928061, 2.978735, 4.086225], [3.002418, 5.843748, 4.085397], [5.794898, 2.896662, 4.088642], [8.782438, -0.056264, 4.095024], [8.770288, 2.92223, 4.45473], [2.664246, 2.016592, 14.699073], [10.833827, 3.272699, 14.693313], [4.338231, 4.353486, 14.703391], [6.683341, 2.66716, 14.706086], [9.051558, 0.874284, 15.080383], [4.674233, 2.345943, 12.629174], [4.085947, 6.472803, 12.727745], [9.301097, -1.155581, 12.730269], [8.788027, 2.935248, 12.708199], [11.036492, 1.15984, 12.730582], [9.597268, -3.193036, 10.687652], [9.051672, 0.882137, 10.648383], [2.617464, 2.056999, 10.648691], [10.808085, 3.264114, 10.690789], [4.370831, 4.410974, 10.657909], [8.778156, 2.940724, 8.672488], [2.395947, 4.092382, 8.568006], [4.693572, 2.397519, 8.580883], [4.086273, 6.396519, 8.574166], [9.307688, -1.138182, 8.576059], [10.771095, 3.260417, 6.580008], [4.387225, 4.383725, 6.219544], [6.769003, 2.622175, 6.592734], [9.098023, 0.935375, 6.587987], [2.600162, 2.010581, 6.583675], [4.709091, -0.653802, 17.202603], [10.517011, 5.240611, 16.870455], [7.605928, -0.532656, 17.214987], [1.838637, -0.587096, 17.209258], [7.539889, 5.229043, 17.213477], [6.107142, 0.886471, 19.193737], [9.056141, -2.093489, 19.205044], [6.153578, 6.697419, 19.298337], [9.088176, 3.820444, 19.185621], [9.113073, 6.679027, 19.191663], [5.860313, 2.908455, 0.012741], [7.628626, 5.236168, 21.284614], [4.700396, -0.584976, 21.274731], [8.769656, 5.818734, 0.017211], [5.843787, -0.007242, 0.014009], [7.358843, 4.34593, 2.108267], [4.352192, -1.447657, 2.10182], [4.380615, 1.409968, 2.105334], [7.317088, -1.457641, 2.004403], [4.41882, 7.325634, 2.09208], [8.765883, 5.890736, 4.085183], [5.919278, 0.001583, 4.083336], [11.630359, 5.824654, 4.084414], [5.867643, 5.766212, 4.098601], [2.942376, 0.001686, 4.445997], [8.513228, 4.919952, 14.689669], [4.990111, 0.331171, 14.702047], [7.240005, -1.503225, 14.696762], [9.573441, -3.149814, 14.698446], [6.132393, 6.708421, 15.080218], [10.498013, 5.265165, 12.678151], [7.056718, 0.622703, 12.734766], [6.395469, 4.728772, 12.734933], [2.943798, -0.030766, 12.717678], [5.254648, -1.768765, 12.71954], [6.725176, 2.652937, 10.646347], [6.137959, 6.717544, 10.648342], [8.499487, 4.986007, 10.685784], [4.993587, 0.298145, 10.646266], [7.304952, -1.470473, 10.693611], [2.939092, 0.01788, 8.662082], [5.315735, -1.740457, 8.575899], [10.534043, 5.324255, 8.537277], [7.00911, 0.556826, 8.563201], [6.386998, 4.700756, 8.573213], [4.946193, 0.369076, 6.5754], [7.313463, -1.444256, 6.219729], [3.866485, 8.426262, 6.579348], [6.200672, 6.770401, 6.584409], [8.436116, 4.932999, 6.587496]]}, "relaxed_by_dft_angstrom": {"symbols": ["Au", "Au", "Au", "Au", "Au", "Au", "Au", "Au", "Au", "Au", "Au", "Au", "Au", "Au", "Au", "Au", "Au", "Au", "Au", "Au", "Au", "Au", "Au", "Au", "Au", "Au", "Au", "Au", "Au", "Au", "Au", "Au", "Au", "Au", "Au", "Au", "Au", "Au", "Au", "Au", "Au", "Au", "Au", "Au", "Au", "Au", "Au", "Au", "Au", "Au", "Au", "Au", "Au", "Au", "Au", "Au", "Au", "Au", "Au", "Au", "Au", "Au", "Au", "Au", "Au", "Au", "Au", "Au", "Au", "Au", "Au", "Au", "Au", "Au", "Au", "Au", "Au", "Au", "Au", "Au", "Ti", "Au", "Au", "Au", "Au", "Au", "Au", "Au", "Au", "Au", "Au", "Au", "Au", "Au", "Au", "Au", "Au", "Au", "Au", "Au"], "cell": [[8.748961, -2.91632, 0.0], [2.91632, 8.748961, 0.0], [1.749792, -0.583264, 21.268301]], "positions": [[10.53908, 2.257482, 17.200766], [4.685345, 2.32705, 16.824328], [4.6891, 5.292769, 17.211999], [7.65944, 2.328822, 17.208618], [10.463145, -0.602428, 17.208639], [11.945132, 3.798396, 19.189133], [6.137887, 3.735174, 19.210042], [9.066643, 0.865265, 19.295065], [3.250869, 0.914422, 19.192755], [3.283353, 3.764987, 19.197593], [0.02472, -0.007027, 0.017178], [10.536714, -0.590187, 21.280802], [10.531747, 2.334672, 21.27429], [2.936602, 2.903896, 0.024759], [2.93493, 5.827263, 0.014875], [1.521779, 1.434167, 2.104903], [10.186374, 1.472122, 2.099077], [10.21492, 4.325968, 2.095753], [4.403698, 4.370985, 2.007932], [7.336654, 1.494252, 2.095559], [2.930723, 2.976559, 4.083349], [2.9993, 5.839902, 4.08268], [5.79757, 2.895894, 4.089229], [8.790798, -0.060246, 4.099847], [8.77025, 2.917087, 4.458264], [2.667543, 2.00767, 14.700833], [10.833099, 3.270035, 14.690069], [4.335807, 4.351566, 14.705363], [6.686225, 2.676227, 14.708078], [9.050009, 0.874547, 15.084679], [4.675542, 2.345999, 12.629869], [4.090548, 6.456059, 12.724552], [9.314737, -1.147955, 12.733157], [8.778193, 2.929269, 12.708979], [11.037218, 1.160622, 12.72832], [9.596582, -3.194059, 10.696886], [9.053932, 0.885187, 10.642399], [2.616143, 2.056477, 10.64848], [10.806073, 3.269958, 10.695824], [4.37234, 4.410299, 10.655273], [8.776809, 2.950369, 8.673622], [2.395539, 4.09468, 8.566286], [4.691476, 2.398054, 8.577452], [4.083287, 6.396071, 8.573204], [9.306438, -1.138805, 8.573498], [10.767718, 3.266431, 6.576613], [4.385366, 4.383949, 6.214878], [6.768022, 2.619159, 6.593939], [9.096695, 0.936428, 6.593663], [2.599752, 2.008181, 6.581401], [4.701638, -0.651067, 17.203638], [10.514586, 5.242925, 16.87133], [7.59888, -0.533572, 17.212461], [1.83449, -0.581475, 17.205816], [7.540604, 5.226056, 17.205522], [6.100787, 0.883706, 19.196571], [9.051567, -2.091912, 19.203109], [6.152431, 6.698251, 19.296719], [9.085996, 3.822105, 19.185433], [9.105175, 6.681284, 19.195006], [5.85903, 2.90437, 0.013589], [7.626492, 5.236424, 21.285491], [4.692978, -0.583168, 21.278015], [8.770687, 5.819675, 0.012213], [5.841778, -0.007302, 0.015975], [7.358491, 4.345944, 2.102321], [4.355071, -1.449086, 2.097324], [4.380157, 1.407694, 2.105743], [7.318198, -1.457779, 2.004201], [4.420715, 7.326736, 2.099178], [8.766171, 5.886325, 4.078749], [5.92505, -0.000327, 4.082987], [11.625902, 5.820088, 4.084711], [5.86939, 5.763896, 4.096936], [2.947023, -0.000239, 4.442323], [8.521105, 4.920784, 14.685989], [5.002039, 0.331062, 14.703565], [7.248264, -1.506556, 14.694919], [9.572993, -3.158662, 14.694532], [6.130461, 6.711392, 15.083323], [10.506444, 5.265679, 12.692015], [7.058112, 0.619905, 12.730627], [6.400969, 4.732589, 12.735156], [2.943946, -0.036117, 12.719709], [5.255426, -1.757066, 12.721488], [6.725387, 2.654449, 10.647173], [6.140682, 6.716252, 10.645424], [8.50649, 4.993504, 10.69686], [4.991812, 0.296824, 10.645646], [7.31314, -1.473529, 10.700467], [2.933535, 0.01765, 8.664724], [5.316669, -1.740334, 8.575249], [10.534127, 5.325223, 8.536661], [7.008941, 0.558463, 8.570397], [6.38667, 4.701602, 8.574198], [4.948511, 0.368425, 6.57661], [7.314242, -1.445992, 6.220537], [3.870154, 8.425882, 6.575623], [6.197694, 6.770553, 6.584784], [8.427362, 4.936596, 6.582566]]}}, {"cell": "Σ5(100) twist boundary with one Ti", "site": "in place of one Au, 0.1 Å from site 1, with like sites only 2.70 Å apart, 10 neighbours at 2.59–2.91 Å and the next at 3.79, +0.5 µB", "energy_from_the_grain_eV": 0.088, "dft_version": "0.2.0", "k_mesh": [4, 4, 2], "energy_eV": -1305688.743890042, "stress_GPa": [[1.928, -0.0188, -0.0241], [-0.0188, 1.8623, -0.0817], [-0.0241, -0.0817, 0.4233]], "total_site_moment_bohr_magnetons": 0.55, "start_made_by": "relaxation in the learned potential PET-OMat", "start_angstrom": {"symbols": ["Au", "Au", "Au", "Au", "Au", "Au", "Au", "Au", "Au", "Au", "Au", "Au", "Au", "Au", "Au", "Au", "Au", "Au", "Au", "Au", "Ti", "Au", "Au", "Au", "Au", "Au", "Au", "Au", "Au", "Au", "Au", "Au", "Au", "Au", "Au", "Au", "Au", "Au", "Au", "Au", "Au", "Au", "Au", "Au", "Au", "Au", "Au", "Au", "Au", "Au", "Au", "Au", "Au", "Au", "Au", "Au", "Au", "Au", "Au", "Au", "Au", "Au", "Au", "Au", "Au", "Au", "Au", "Au", "Au", "Au", "Au", "Au", "Au", "Au", "Au", "Au", "Au", "Au", "Au", "Au", "Au", "Au", "Au", "Au", "Au", "Au", "Au", "Au", "Au", "Au", "Au", "Au", "Au", "Au", "Au", "Au", "Au", "Au", "Au", "Au"], "cell": [[8.748961, -2.91632, 0.0], [2.91632, 8.748961, 0.0], [1.749792, -0.583264, 21.268301]], "positions": [[10.534705, 2.227617, 17.200732], [4.683207, 2.319375, 16.859117], [4.68431, 5.268669, 17.231099], [7.656946, 2.291176, 17.223297], [10.455404, -0.645775, 17.218188], [11.931196, 3.752099, 19.207792], [6.140452, 3.698956, 19.215754], [9.073128, 0.822713, 19.305542], [3.25464, 0.85591, 19.200626], [3.274738, 3.716228, 19.197284], [0.025323, -0.073163, 0.02946], [10.550965, -0.652968, 21.296707], [10.536844, 2.267087, 21.290977], [2.941892, 2.843736, 0.010668], [2.938023, 5.763182, 0.021358], [1.543993, 1.367238, 2.15334], [10.221124, 1.349977, 2.152807], [10.216679, 4.239008, 2.096178], [4.400548, 4.294391, 2.029214], [7.370597, 1.420154, 2.129028], [3.007503, 2.894761, 4.001065], [2.976654, 5.675442, 4.082296], [5.757307, 2.800631, 4.114632], [8.916858, -0.150325, 4.175088], [8.756566, 2.93416, 4.441078], [2.686437, 2.046825, 14.714139], [10.847463, 3.282217, 14.726698], [4.344908, 4.366634, 14.712514], [6.689272, 2.711807, 14.73117], [9.052079, 0.884235, 15.079451], [4.678471, 2.380711, 12.635611], [4.144357, 6.464003, 12.737122], [9.355173, -1.062936, 12.736442], [8.753504, 2.92549, 12.715916], [11.051242, 1.237248, 12.723431], [9.641056, -3.132136, 10.643062], [9.047894, 0.94072, 10.632147], [2.618424, 2.128395, 10.633617], [10.820891, 3.269702, 10.634688], [4.381421, 4.451274, 10.645019], [8.772144, 3.005583, 8.656207], [2.388089, 4.165012, 8.523616], [4.658872, 2.462455, 8.552201], [4.088693, 6.449826, 8.546456], [9.299014, -1.057718, 8.56775], [10.778812, 3.401115, 6.529392], [4.326227, 4.326951, 6.154425], [6.763974, 2.721536, 6.60493], [9.061215, 1.044048, 6.58261], [2.504549, 2.123973, 6.430971], [4.706818, -0.683684, 17.205308], [10.515728, 5.233282, 16.85303], [7.606291, -0.563841, 17.223563], [1.825643, -0.62805, 17.218081], [7.535451, 5.192388, 17.206834], [6.113099, 0.834311, 19.213712], [9.05807, -2.138733, 19.219416], [6.158544, 6.66229, 19.302072], [9.085836, 3.783151, 19.192043], [9.118062, 6.638354, 19.192313], [5.866376, 2.844392, 0.03229], [7.632016, 5.186903, 21.278325], [4.704869, -0.635973, 21.298996], [8.773151, 5.767687, 0.031057], [5.855785, -0.063919, 0.038004], [7.34352, 4.277429, 2.104843], [4.352002, -1.504665, 2.10078], [4.380744, 1.364552, 2.157646], [7.348632, -1.511131, 2.026232], [4.414855, 7.248055, 2.111385], [8.760562, 5.836291, 4.057159], [5.964628, -0.086755, 4.100495], [11.584635, 5.704348, 4.1065], [5.883827, 5.714064, 4.119904], [2.904079, 0.038852, 4.407688], [8.525506, 4.956889, 14.707135], [5.011184, 0.371039, 14.730683], [7.256723, -1.466469, 14.707016], [9.603373, -3.116886, 14.728979], [6.13896, 6.716335, 15.079357], [10.521419, 5.293334, 12.634541], [7.05357, 0.63407, 12.734635], [6.441149, 4.758555, 12.738194], [2.91634, 0.01818, 12.720038], [5.210221, -1.676457, 12.73122], [6.716681, 2.698939, 10.642153], [6.137666, 6.77531, 10.64711], [8.460551, 5.044546, 10.646541], [4.978014, 0.3645, 10.633484], [7.294163, -1.377487, 10.656843], [2.933887, 0.099537, 8.637566], [5.298855, -1.644519, 8.545044], [10.522416, 5.37696, 8.579448], [6.980546, 0.627505, 8.54259], [6.377444, 4.777515, 8.582235], [4.8929, 0.493314, 6.519333], [7.29508, -1.415414, 6.238211], [3.861313, 8.523129, 6.602739], [6.176589, 6.840706, 6.56016], [8.418776, 5.021818, 6.602489]]}, "relaxed_by_dft_angstrom": {"symbols": ["Au", "Au", "Au", "Au", "Au", "Au", "Au", "Au", "Au", "Au", "Au", "Au", "Au", "Au", "Au", "Au", "Au", "Au", "Au", "Au", "Ti", "Au", "Au", "Au", "Au", "Au", "Au", "Au", "Au", "Au", "Au", "Au", "Au", "Au", "Au", "Au", "Au", "Au", "Au", "Au", "Au", "Au", "Au", "Au", "Au", "Au", "Au", "Au", "Au", "Au", "Au", "Au", "Au", "Au", "Au", "Au", "Au", "Au", "Au", "Au", "Au", "Au", "Au", "Au", "Au", "Au", "Au", "Au", "Au", "Au", "Au", "Au", "Au", "Au", "Au", "Au", "Au", "Au", "Au", "Au", "Au", "Au", "Au", "Au", "Au", "Au", "Au", "Au", "Au", "Au", "Au", "Au", "Au", "Au", "Au", "Au", "Au", "Au", "Au", "Au"], "cell": [[8.748961, -2.91632, 0.0], [2.91632, 8.748961, 0.0], [1.749792, -0.583264, 21.268301]], "positions": [[10.537303, 2.229115, 17.197477], [4.690017, 2.319236, 16.862794], [4.686489, 5.268962, 17.231326], [7.663566, 2.298077, 17.22101], [10.457494, -0.645554, 17.217938], [11.930911, 3.748815, 19.205136], [6.13802, 3.695447, 19.217217], [9.070597, 0.821498, 19.296918], [3.257413, 0.855945, 19.198555], [3.273397, 3.716754, 19.20195], [0.026473, -0.072085, 0.025651], [10.54398, -0.6542, 21.286194], [10.532484, 2.2667, 21.285965], [2.938866, 2.842025, 0.018649], [2.934896, 5.76466, 0.024934], [1.55424, 1.380746, 2.149273], [10.211745, 1.361751, 2.15701], [10.213496, 4.237049, 2.100297], [4.393717, 4.293995, 2.027103], [7.351992, 1.431179, 2.112318], [2.986172, 2.922871, 4.057265], [2.99985, 5.695303, 4.08831], [5.744067, 2.826827, 4.120381], [8.88478, -0.139944, 4.145831], [8.761402, 2.929787, 4.439737], [2.694136, 2.041863, 14.719075], [10.847311, 3.285916, 14.722534], [4.342098, 4.369928, 14.714181], [6.689614, 2.714694, 14.730233], [9.056085, 0.886754, 15.075117], [4.680955, 2.387793, 12.639424], [4.1425, 6.467316, 12.735489], [9.354981, -1.060043, 12.73858], [8.748985, 2.93032, 12.715356], [11.046461, 1.237449, 12.729231], [9.638211, -3.132342, 10.643218], [9.043504, 0.939348, 10.634142], [2.620803, 2.130872, 10.641817], [10.813197, 3.269785, 10.637288], [4.383323, 4.45654, 10.651821], [8.769258, 2.997767, 8.651094], [2.386931, 4.150686, 8.541122], [4.672305, 2.464297, 8.557049], [4.083437, 6.445201, 8.555667], [9.295781, -1.072586, 8.571541], [10.768868, 3.372687, 6.541586], [4.334331, 4.343185, 6.18573], [6.78154, 2.692929, 6.597197], [9.085773, 1.015333, 6.571985], [2.53069, 2.093107, 6.471293], [4.706511, -0.685277, 17.20536], [10.516275, 5.235992, 16.851363], [7.607551, -0.558687, 17.216956], [1.830197, -0.628093, 17.216618], [7.534866, 5.193961, 17.204258], [6.116243, 0.83468, 19.209323], [9.055506, -2.146928, 19.209878], [6.15608, 6.65531, 19.300484], [9.085967, 3.787911, 19.190365], [9.119542, 6.639146, 19.189881], [5.862996, 2.847253, 0.028968], [7.627316, 5.183485, 21.282908], [4.7063, -0.639308, 21.28657], [8.771871, 5.767267, 0.02664], [5.854126, -0.060024, 0.032954], [7.352578, 4.279537, 2.107569], [4.349447, -1.502698, 2.096128], [4.366259, 1.36582, 2.166879], [7.341343, -1.512328, 2.012569], [4.415066, 7.262125, 2.102528], [8.761615, 5.853387, 4.06065], [5.9602, -0.06763, 4.093717], [11.590827, 5.721587, 4.090189], [5.887709, 5.715218, 4.114001], [2.918329, 0.0366, 4.414877], [8.526811, 4.957947, 14.705013], [5.016619, 0.371694, 14.73082], [7.257341, -1.466713, 14.706007], [9.606234, -3.11407, 14.729192], [6.138771, 6.722287, 15.075207], [10.522707, 5.299887, 12.632077], [7.050295, 0.63412, 12.733403], [6.439873, 4.765384, 12.738786], [2.915849, 0.023455, 12.719492], [5.208952, -1.674075, 12.729798], [6.717084, 2.698967, 10.639569], [6.139423, 6.778229, 10.642937], [8.458437, 5.042488, 10.645379], [4.97572, 0.367443, 10.632971], [7.288604, -1.377783, 10.656184], [2.928712, 0.096723, 8.642816], [5.300872, -1.655934, 8.544916], [10.52045, 5.371775, 8.57345], [6.986745, 0.616766, 8.541015], [6.3804, 4.771375, 8.576985], [4.905113, 0.466206, 6.533946], [7.305189, -1.417276, 6.228855], [3.855679, 8.496624, 6.590581], [6.16998, 6.832626, 6.56543], [8.415305, 5.011588, 6.590864]]}}, {"cell": "Σ5(100) twist boundary with one Ti", "site": "interstitial, 11 neighbours at 2.61–2.95 Å and the next at 4.02", "energy_from_the_grain_eV": 0.49, "dft_version": "0.2.0", "k_mesh": [4, 4, 2], "energy_eV": -1318851.785496581, "stress_GPa": [[-0.0999, 0.169, -0.1442], [0.169, 0.008, 0.2627], [-0.1442, 0.2627, -1.0618]], "total_site_moment_bohr_magnetons": 0.0, "start_made_by": "relaxation in the learned potential PET-OMat", "start_angstrom": {"symbols": ["Au", "Au", "Au", "Au", "Au", "Au", "Au", "Au", "Au", "Au", "Au", "Au", "Au", "Au", "Au", "Au", "Au", "Au", "Au", "Au", "Au", "Au", "Au", "Au", "Au", "Au", "Au", "Au", "Au", "Au", "Au", "Au", "Au", "Au", "Au", "Au", "Au", "Au", "Au", "Au", "Au", "Au", "Au", "Au", "Au", "Au", "Au", "Au", "Au", "Au", "Au", "Au", "Au", "Au", "Au", "Au", "Au", "Au", "Au", "Au", "Au", "Au", "Au", "Au", "Au", "Au", "Au", "Au", "Au", "Au", "Au", "Au", "Au", "Au", "Au", "Au", "Au", "Au", "Au", "Au", "Au", "Au", "Au", "Au", "Au", "Au", "Au", "Au", "Au", "Au", "Au", "Au", "Au", "Au", "Au", "Au", "Au", "Au", "Au", "Au", "Ti"], "cell": [[8.748961, -2.91632, 0.0], [2.91632, 8.748961, 0.0], [1.749792, -0.583264, 21.268301]], "positions": [[10.626681, 2.053642, 17.073584], [4.747694, 2.237004, 17.104467], [4.792661, 5.085499, 17.309074], [7.626489, 2.12973, 17.296952], [10.645709, -0.836481, 17.267254], [12.013249, 3.648415, 19.199341], [6.242466, 3.620641, 19.311041], [9.178357, 0.719066, 19.252268], [3.366139, 0.709066, 19.290723], [3.312966, 3.644165, 19.261029], [0.114875, -0.150794, 0.046648], [10.621321, -0.717546, 21.306868], [10.596398, 2.213884, 21.284684], [3.011848, 2.780274, 0.063388], [3.000746, 5.709207, 0.037238], [1.584664, 1.320663, 2.129179], [10.239357, 1.363607, 2.106473], [10.296494, 4.219707, 2.087559], [4.472604, 4.28645, 2.009286], [7.408443, 1.378873, 2.105473], [2.999402, 2.900852, 4.061292], [3.059943, 5.735396, 4.06843], [5.825828, 2.802456, 4.059494], [8.854913, -0.164015, 4.127753], [8.780587, 2.872749, 4.398265], [1.921937, 2.436924, 14.557417], [10.734265, 3.374484, 14.659566], [3.961248, 4.363251, 14.802463], [6.600494, 3.353884, 15.033823], [8.7684, 1.397483, 14.89484], [4.739125, 2.165978, 13.226059], [4.153024, 6.48762, 12.690897], [9.267971, -1.031271, 12.274789], [8.701337, 3.127873, 12.62102], [11.016198, 1.36489, 12.527327], [9.63464, -3.15849, 10.460706], [8.997497, 1.082963, 10.486632], [2.713408, 2.257657, 10.55281], [10.81403, 3.343986, 10.515207], [4.417174, 4.542161, 10.653583], [8.733532, 3.057799, 8.560978], [2.38629, 4.226687, 8.483114], [4.698915, 2.510964, 8.558099], [4.086575, 6.468452, 8.45706], [9.256133, -1.014735, 8.532149], [10.739671, 3.422767, 6.462284], [4.399821, 4.425834, 6.217705], [6.745919, 2.673918, 6.570371], [9.07064, 1.016734, 6.545083], [2.59407, 2.119114, 6.595571], [4.934382, -0.837373, 17.259684], [10.619366, 5.110215, 16.913257], [7.769089, -0.740909, 17.187158], [1.884099, -0.812095, 17.288548], [7.687491, 5.041374, 17.208583], [6.237468, 0.695214, 19.310042], [9.160655, -2.227235, 19.256052], [6.266468, 6.537701, 19.316927], [9.199497, 3.619217, 19.163802], [9.217743, 6.473867, 19.215585], [5.954347, 2.767905, 0.042722], [7.730015, 5.091613, 21.301307], [4.787312, -0.740247, 21.314263], [8.86442, 5.685225, 0.031785], [5.949144, -0.146969, 0.030708], [7.425108, 4.236695, 2.111432], [4.429609, -1.562489, 2.098488], [4.449066, 1.29393, 2.09658], [7.406037, -1.551384, 2.019227], [4.511264, 7.212059, 2.11992], [8.863761, 5.811611, 4.035003], [5.962089, -0.084721, 4.08339], [11.682501, 5.697322, 4.094414], [5.96655, 5.670733, 4.120606], [2.960876, -0.010253, 4.423331], [8.695019, 5.282791, 14.658807], [3.556031, 0.408343, 15.303202], [7.678812, -1.367247, 14.544786], [9.655606, -3.295482, 14.730553], [6.031164, 6.367256, 15.116227], [10.551426, 5.354, 12.520425], [7.081482, 0.748261, 12.664349], [6.481836, 4.901872, 12.708193], [2.742489, 0.212943, 12.580561], [5.064933, -1.130358, 13.336373], [6.613418, 2.786009, 10.703769], [6.221961, 6.856425, 10.68594], [8.430674, 5.083665, 10.59164], [4.954842, 0.454717, 10.762677], [7.134485, -1.353639, 10.557109], [2.992991, 0.121069, 8.658876], [5.261207, -1.638129, 8.49819], [10.47542, 5.40661, 8.487229], [6.932614, 0.676032, 8.567828], [6.37254, 4.809091, 8.574185], [4.925182, 0.456325, 6.521836], [7.289254, -1.426627, 6.21701], [3.875702, 8.584536, 6.605331], [6.147225, 6.862121, 6.537007], [8.336328, 5.008156, 6.525738], [6.175437, 0.699615, 15.306781]]}, "relaxed_by_dft_angstrom": {"symbols": ["Au", "Au", "Au", "Au", "Au", "Au", "Au", "Au", "Au", "Au", "Au", "Au", "Au", "Au", "Au", "Au", "Au", "Au", "Au", "Au", "Au", "Au", "Au", "Au", "Au", "Au", "Au", "Au", "Au", "Au", "Au", "Au", "Au", "Au", "Au", "Au", "Au", "Au", "Au", "Au", "Au", "Au", "Au", "Au", "Au", "Au", "Au", "Au", "Au", "Au", "Au", "Au", "Au", "Au", "Au", "Au", "Au", "Au", "Au", "Au", "Au", "Au", "Au", "Au", "Au", "Au", "Au", "Au", "Au", "Au", "Au", "Au", "Au", "Au", "Au", "Au", "Au", "Au", "Au", "Au", "Au", "Au", "Au", "Au", "Au", "Au", "Au", "Au", "Au", "Au", "Au", "Au", "Au", "Au", "Au", "Au", "Au", "Au", "Au", "Au", "Ti"], "cell": [[8.748961, -2.91632, 0.0], [2.91632, 8.748961, 0.0], [1.749792, -0.583264, 21.268301]], "positions": [[10.624629, 2.071273, 17.084089], [4.742828, 2.240357, 17.116875], [4.780981, 5.1111, 17.305153], [7.632567, 2.143316, 17.299901], [10.6186, -0.801005, 17.272249], [12.016337, 3.654255, 19.209454], [6.23409, 3.625716, 19.308949], [9.168428, 0.728671, 19.260729], [3.34744, 0.728212, 19.288577], [3.313491, 3.653906, 19.264718], [0.11633, -0.154917, 0.04647], [10.610202, -0.713497, 21.30707], [10.590155, 2.214888, 21.290967], [3.006242, 2.780426, 0.060509], [3.000388, 5.707307, 0.043884], [1.585266, 1.314799, 2.123082], [10.243388, 1.359965, 2.109585], [10.293724, 4.207587, 2.092519], [4.48416, 4.275653, 2.004335], [7.41223, 1.372345, 2.114075], [3.010908, 2.890922, 4.05047], [3.064748, 5.725785, 4.07431], [5.831391, 2.791094, 4.061081], [8.868563, -0.171665, 4.133211], [8.786771, 2.866022, 4.405287], [1.926307, 2.441609, 14.577936], [10.742541, 3.380306, 14.661338], [3.955493, 4.351351, 14.806701], [6.584098, 3.364885, 15.039615], [8.759832, 1.412149, 14.897035], [4.754458, 2.185482, 13.18432], [4.144826, 6.476155, 12.684499], [9.282959, -1.036159, 12.296889], [8.709323, 3.112176, 12.61409], [11.021116, 1.361434, 12.53359], [9.629942, -3.160976, 10.465401], [9.00773, 1.068141, 10.494103], [2.722283, 2.252479, 10.565697], [10.807721, 3.343225, 10.514166], [4.418803, 4.52352, 10.65767], [8.730746, 3.058283, 8.578913], [2.394389, 4.216457, 8.485138], [4.702693, 2.510716, 8.544197], [4.085273, 6.461846, 8.462454], [9.267642, -1.017872, 8.542986], [10.738122, 3.40585, 6.478553], [4.39909, 4.419407, 6.21814], [6.759874, 2.688928, 6.568996], [9.063294, 1.013751, 6.559176], [2.57847, 2.112896, 6.578971], [4.917461, -0.838541, 17.256473], [10.626917, 5.108571, 16.930521], [7.747607, -0.72751, 17.192906], [1.899341, -0.782935, 17.27908], [7.671234, 5.063512, 17.203845], [6.221947, 0.701795, 19.30874], [9.147839, -2.228862, 19.252956], [6.259674, 6.544914, 19.315509], [9.19777, 3.640033, 19.158317], [9.208615, 6.486585, 19.226898], [5.959258, 2.768851, 0.035477], [7.731188, 5.09418, 21.301525], [4.779495, -0.738881, 21.311239], [8.866767, 5.681389, 0.042141], [5.946926, -0.150589, 0.032028], [7.426943, 4.233572, 2.120897], [4.431232, -1.56461, 2.100291], [4.45367, 1.288449, 2.08491], [7.413489, -1.564068, 2.02078], [4.51114, 7.204092, 2.126216], [8.862382, 5.810049, 4.04208], [5.969463, -0.093673, 4.076145], [11.678764, 5.686985, 4.093654], [5.965149, 5.666872, 4.125281], [2.961694, -0.026663, 4.416699], [8.702692, 5.261165, 14.658105], [3.574989, 0.428246, 15.274155], [7.668775, -1.388771, 14.557458], [9.654282, -3.289072, 14.732571], [6.030737, 6.368887, 15.099804], [10.551121, 5.355333, 12.521836], [7.084986, 0.731419, 12.665814], [6.484892, 4.899073, 12.704068], [2.746415, 0.194074, 12.575908], [5.071346, -1.153219, 13.286997], [6.623128, 2.779998, 10.699473], [6.204073, 6.850978, 10.667454], [8.434859, 5.103325, 10.597974], [4.955757, 0.447884, 10.738939], [7.153683, -1.347591, 10.560434], [2.979164, 0.130988, 8.646225], [5.257157, -1.62107, 8.505986], [10.475208, 5.41955, 8.482823], [6.939952, 0.675288, 8.558178], [6.373278, 4.809364, 8.574648], [4.925276, 0.474609, 6.509187], [7.292859, -1.423909, 6.21884], [3.87431, 8.566641, 6.599983], [6.157899, 6.863623, 6.54121], [8.351068, 5.018993, 6.541224], [6.173834, 0.690922, 15.292724]]}}], "run_times": ["r²SCAN equation of state in the DFT code (1 atoms): 14 s on 16 vCPUs (Intel Xeon).", "vibrations with the learned potential PET-OMat (108 atoms): 68 s on 16 vCPUs (Intel Xeon).", "search for sites, and vibrations, with the learned potential PET-OMat, 4 runs (96 to 108 atoms): 122 to 286 s each on 16 vCPUs (AMD EPYC).", "r²SCAN relaxation, 3 runs (96 to 108 atoms): 155 to 301 s each on 16 vCPUs (AMD EPYC, Intel Xeon).", "r²SCAN relaxation, 12 runs (96 to 108 atoms): 173 to 4,433 s each on 60 vCPUs (AMD EPYC, Intel Xeon).", "search for the boundary's structure with the learned potential PET-OMat, 3 runs (96 to 100 atoms): 54 to 71 s each on 16 vCPUs (AMD EPYC, Intel Xeon)."]}